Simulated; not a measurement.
{"series": "The resistance that Sn adds to conductors' grain boundaries", "what_changes": "the conductor and its boundary, and with them the coverage, which is the calculated one nearest 3 guests per nm²", "about": "These values are gathered from the members' own records, and the series may have further members that aren't given here. A pair of members is compared in the methods that have both. The methods disagree on it if two put it in opposite orders, each by more than any stated margin, and it's otherwise too close to tell if one is within that margin. Signs are counted likewise. A percentage is null where the mean size is within the margin. Agreement between methods doesn't show that they're right.", "quantities": [{"quantity": "the added specific resistance, in fΩ m²", "methods_and_checks": [{"for": ["Sn at the (10-11)[1-210] symmetric tilt boundary of Ru (hcp), 2.53 per nm²", "Sn at the (10-12)[1-210] symmetric tilt boundary of Ru (hcp), 2.92 per nm²", "Sn at the (10-13)[1-210] symmetric tilt boundary of Ru (hcp), 2.25 per nm²", "Sn at the (11-21)[1-100] symmetric tilt boundary of Ru (hcp), 2.39 per nm²", "Sn at the (11-22)[1-100] symmetric tilt boundary of Ru (hcp), 4.23 per nm²", "Sn at the (11-23)[1-100] symmetric tilt boundary of Ru (hcp), 3.63 per nm²", "Sn at the (11-24)[1-100] symmetric tilt boundary of Ru (hcp), 3.1 per nm²", "Sn at the (20-21)[1-210] symmetric tilt boundary of Ru (hcp), 4.18 per nm²", "Sn at the (21-31) twin boundary of Ru (hcp), 3.21 per nm²", "Sn at the Σ11 (113)[1-10] symmetric tilt boundary of Mo (bcc), 3.04 per nm²", "Sn at the Σ11 (113)[1-10] symmetric tilt boundary of Rh (fcc), 2.78 per nm²", "Sn at the Σ11 (332)[1-10] symmetric tilt boundary of Mo (bcc), 4.3 per nm²", "Sn at the Σ13 (431)[-111] symmetric tilt boundary of Mo (bcc), 3.95 per nm²", "Sn at the Σ13 (510)[001] symmetric tilt boundary of Mo (bcc), 3.95 per nm²", "Sn at the Σ17 (530)[001] symmetric tilt boundary of Mo (bcc), 3.46 per nm²", "Sn at the Σ19 (116)[1-10] symmetric tilt boundary of Mo (bcc), 3.27 per nm²", "Sn at the Σ3 (110) twist boundary of Mo (bcc), 2.37 per nm²", "Sn at the Σ3 (111)[1-10] symmetric tilt boundary of Mo (bcc), 2.91 per nm²", "Sn at the Σ3 (111)[1-10] symmetric tilt boundary of Rh (fcc), 3.2 per nm²", "Sn at the Σ3 (112)[1-10] symmetric tilt boundary of Mo (bcc), 2.74 per nm²", "Sn at the Σ3 (112)[1-10] symmetric tilt boundary of Rh (fcc), 2.83 per nm²", "Sn at the Σ5 (001) twist boundary of Mo (bcc), 2.01 per nm²", "Sn at the Σ5 (001) twist boundary of Rh (fcc), 2.77 per nm²", "Sn at the Σ5 (210)[001] symmetric tilt boundary of Mo (bcc), 1.13 per nm²", "Sn at the Σ5 (210)[001] symmetric tilt boundary of Rh (fcc), 3.1 per nm²", "Sn at the Σ5 (310)[001] symmetric tilt boundary of Mo (bcc), 3.19 per nm²", "Sn at the Σ5 (310)[001] symmetric tilt boundary of Rh (fcc), 4.38 per nm²", "Sn at the Σ7 (0001) twist boundary of Ru (hcp), 2.26 per nm²", "Sn at the Σ7 (21-30)[0001] symmetric tilt boundary of Ru (hcp), 3.28 per nm²", "Sn at the Σ7 (321)[-111] symmetric tilt boundary of Mo (bcc), 2.69 per nm²", "Sn at the Σ7 (321)[-111] symmetric tilt boundary of Rh (fcc), 3.7 per nm²", "Sn at the Σ9 (114)[1-10] symmetric tilt boundary of Mo (bcc), 2.37 per nm²", "Sn at the Σ9 (114)[1-10] symmetric tilt boundary of Rh (fcc), 3.26 per nm²", "Sn at the Σ9 (221)[1-10] symmetric tilt boundary of Mo (bcc), 3.36 per nm²", "Sn at the Σ9 (221)[1-10] symmetric tilt boundary of Rh (fcc), 2.31 per nm²", "Sn in place of Al at the (101)[010] symmetric tilt boundary of CuAl2 (θ phase), 4.34 per nm²", "Sn in place of Al at the (112)[1-10] symmetric tilt boundary of CuAl2 (θ phase), 1.21 per nm²", "Sn in place of Al at the (211) twin boundary of CuAl2 (θ phase), 2.71 per nm²", "Sn in place of Al at the Σ3 (111)[1-10] symmetric tilt boundary of NiAl (CsCl type), 3.52 per nm²", "Sn in place of Al at the Σ3 (111)[1-10] symmetric tilt boundary of RuAl (CsCl type), 3.24 per nm²", "Sn in place of Al at the Σ3 (112)[1-10] symmetric tilt boundary of NiAl (CsCl type), 2.49 per nm²", "Sn in place of Al at the Σ3 (112)[1-10] symmetric tilt boundary of RuAl (CsCl type), 2.29 per nm²", "Sn in place of Al at the Σ5 (310)[001] symmetric tilt boundary of CuAl2 (θ phase), 2.2 per nm²", "Sn in place of Al at the Σ5 (310)[001] symmetric tilt boundary of NiAl (CsCl type), 3.86 per nm²", "Sn in place of Al at the Σ5 (310)[001] symmetric tilt boundary of RuAl (CsCl type), 3.55 per nm²", "Sn in place of Co at the Σ11 (113)[1-10] symmetric tilt boundary of CoSi2 (fluorite), 2.13 per nm²", "Sn in place of Cu at the (101)[010] symmetric tilt boundary of CuAl2 (θ phase), 4.34 per nm²", "Sn in place of Cu at the (112)[1-10] symmetric tilt boundary of CuAl2 (θ phase), 1.21 per nm²", "Sn in place of Cu at the (211) twin boundary of CuAl2 (θ phase), 2.71 per nm²", "Sn in place of Cu at the Σ5 (310)[001] symmetric tilt boundary of CuAl2 (θ phase), 2.2 per nm²", "Sn in place of Mo at the (112)[1-10] symmetric tilt boundary of MoSi2 (C11b), 2.44 per nm²", "Sn in place of Ni at the (011) twin boundary of NiSi (MnP type), 3.01 per nm²", "Sn in place of Ni at the (110) twin boundary of NiSi (MnP type), 2.94 per nm²", "Sn in place of Ni at the Σ3 (111)[1-10] symmetric tilt boundary of NiAl (CsCl type), 3.52 per nm²", "Sn in place of Ni at the Σ3 (112)[1-10] symmetric tilt boundary of NiAl (CsCl type), 2.49 per nm²", "Sn in place of Ni at the Σ5 (310)[001] symmetric tilt boundary of NiAl (CsCl type), 3.86 per nm²", "Sn in place of Ni at the Σ9 (221)[1-10] symmetric tilt boundary of NiAl (CsCl type), 4.06 per nm²", "Sn in place of Ru at the Σ3 (111)[1-10] symmetric tilt boundary of RuAl (CsCl type), 3.24 per nm²", "Sn in place of Ru at the Σ3 (112)[1-10] symmetric tilt boundary of RuAl (CsCl type), 2.29 per nm²", "Sn in place of Ru at the Σ5 (310)[001] symmetric tilt boundary of RuAl (CsCl type), 3.55 per nm²", "Sn in place of Si at the (011) twin boundary of NiSi (MnP type), 3.01 per nm²", "Sn in place of Si at the (011) twin boundary of TiSi2 (C54), 3.53 per nm²", "Sn in place of Si at the (110) twin boundary of NiSi (MnP type), 2.94 per nm²", "Sn in place of Si at the (112)[1-10] symmetric tilt boundary of MoSi2 (C11b), 1.22 per nm²", "Sn in place of Si at the (113) twin boundary of TiSi2 (C54), 2.79 per nm²", "Sn in place of Si at the (131) twin boundary of TiSi2 (C54), 2.74 per nm²", "Sn in place of Si at the Σ11 (113)[1-10] symmetric tilt boundary of CoSi2 (fluorite), 2.13 per nm²", "Sn in place of Ti at the (011) twin boundary of TiSi2 (C54), 3.53 per nm²", "Sn in place of Ti at the (113) twin boundary of TiSi2 (C54), 2.79 per nm²", "Sn in place of Ti at the (131) twin boundary of TiSi2 (C54), 2.74 per nm²"], "about": "Landauer transmission from plane-wave DFT, in r²SCAN, PBEsol and LAK (the meta-GGA of Lebeda, Aschebrock and Kümmel), across one flat, ordered boundary that r²SCAN relaxed from potentials' proposals. The resistance leaves out the perfect crystals' ballistic one. We found no usable measurement of what a known amount of an impurity adds to a boundary's resistance. On elemental metals' clean boundaries this method missed its lab check, as in earlier studies, since real polycrystals resisted up to several times as much. The guests are an ordered array, relaxed from the lowest site that a dilute search found."}, {"for": ["Sn at the Σ11 (113)[1-10] symmetric tilt boundary of Ir (fcc), 2.72 per nm²", "Sn at the Σ3 (111)[1-10] symmetric tilt boundary of Ir (fcc), 3.12 per nm²", "Sn at the Σ3 (111)[1-10] symmetric tilt boundary of W (bcc), 2.87 per nm²", "Sn at the Σ3 (112)[1-10] symmetric tilt boundary of Ir (fcc), 2.76 per nm²", "Sn at the Σ3 (112)[1-10] symmetric tilt boundary of W (bcc), 2.71 per nm²", "Sn at the Σ5 (001) twist boundary of Ir (fcc), 2.71 per nm²", "Sn at the Σ5 (210)[001] symmetric tilt boundary of Ir (fcc), 3.03 per nm²", "Sn at the Σ5 (210)[001] symmetric tilt boundary of W (bcc), 1.11 per nm²", "Sn at the Σ5 (310)[001] symmetric tilt boundary of Ir (fcc), 4.28 per nm²", "Sn at the Σ5 (310)[001] symmetric tilt boundary of W (bcc), 3.15 per nm²", "Sn at the Σ7 (321)[-111] symmetric tilt boundary of Ir (fcc), 3.62 per nm²", "Sn at the Σ9 (114)[1-10] symmetric tilt boundary of Ir (fcc), 3.19 per nm²"], "about": "Landauer transmission from plane-wave DFT, in r²SCAN, PBEsol, LAK (the meta-GGA of Lebeda, Aschebrock and Kümmel) and PBEsol+SOC (with spin–orbit coupling), across one flat, ordered boundary that r²SCAN relaxed from potentials' proposals. The resistance leaves out the perfect crystals' ballistic one. We found no usable measurement of what a known amount of an impurity adds to a boundary's resistance. On elemental metals' clean boundaries this method missed its lab check, as in earlier studies, since real polycrystals resisted up to several times as much. The guests are an ordered array, relaxed from the lowest site that a dilute search found."}], "members": [{"member": "Sn at the (10-11)[1-210] symmetric tilt boundary of Ru (hcp), 2.53 per nm²", "note": "The clean boundary has 0.284 fΩ m² in r²SCAN. In r²SCAN and PBEsol and LAK this cell or the clean one lacks the second, refined self-consistent run, so their difference is less sure.", "r²SCAN": 0.32, "PBEsol": 0.324, "LAK": 0.32}, {"member": "Sn at the (10-12)[1-210] symmetric tilt boundary of Ru (hcp), 2.92 per nm²", "note": "The clean boundary has 0.544 fΩ m² in r²SCAN. In r²SCAN and PBEsol and LAK this cell or the clean one lacks the second, refined self-consistent run, so their difference is less sure. In the transmission's longer slab r²SCAN leaves a force of 0.11 eV/Å on a relaxed atom.", "r²SCAN": 0.105, "PBEsol": 0.105, "LAK": 0.104}, {"member": "Sn at the (10-13)[1-210] symmetric tilt boundary of Ru (hcp), 2.25 per nm²", "note": "The clean boundary has 0.319 fΩ m² in r²SCAN. In r²SCAN and PBEsol and LAK this cell or the clean one lacks the second, refined self-consistent run, so their difference is less sure. In the transmission's longer slab r²SCAN leaves a force of 0.14 eV/Å on a relaxed atom.", "r²SCAN": 0.205, "PBEsol": 0.206, "LAK": 0.206}, {"member": "Sn at the (11-21)[1-100] symmetric tilt boundary of Ru (hcp), 2.39 per nm²", "note": "The clean boundary has 0.396 fΩ m² in r²SCAN. In r²SCAN and PBEsol and LAK this cell or the clean one lacks the second, refined self-consistent run, so their difference is less sure.", "r²SCAN": 0.163, "PBEsol": 0.162, "LAK": 0.166}, {"member": "Sn at the (11-22)[1-100] symmetric tilt boundary of Ru (hcp), 4.23 per nm²", "note": "The clean boundary has 0.392 fΩ m² in r²SCAN. In r²SCAN and PBEsol and LAK this cell or the clean one lacks the second, refined self-consistent run, so their difference is less sure.", "r²SCAN": 0.29, "PBEsol": 0.291, "LAK": 0.29}, {"member": "Sn at the (11-23)[1-100] symmetric tilt boundary of Ru (hcp), 3.63 per nm²", "note": "The clean boundary has 0.649 fΩ m² in r²SCAN. In r²SCAN and PBEsol and LAK this cell or the clean one lacks the second, refined self-consistent run, so their difference is less sure. In the transmission's longer slab r²SCAN leaves a force of 0.13 eV/Å on a relaxed atom.", "r²SCAN": 0.045, "PBEsol": 0.04, "LAK": 0.053}, {"member": "Sn at the (11-24)[1-100] symmetric tilt boundary of Ru (hcp), 3.1 per nm²", "note": "The clean boundary has 0.743 fΩ m² in r²SCAN. In r²SCAN and PBEsol and LAK this cell or the clean one lacks the second, refined self-consistent run, so their difference is less sure. In the transmission's longer slab r²SCAN leaves a force of 0.18 eV/Å on a relaxed atom.", "r²SCAN": 0.017, "PBEsol": 0.016, "LAK": 0.026}, {"member": "Sn at the (20-21)[1-210] symmetric tilt boundary of Ru (hcp), 4.18 per nm²", "note": "The clean boundary has 0.466 fΩ m² in r²SCAN. In r²SCAN and PBEsol and LAK this cell or the clean one lacks the second, refined self-consistent run, so their difference is less sure. In the transmission's longer slab r²SCAN leaves a force of 0.17 eV/Å on a relaxed atom.", "r²SCAN": 0.318, "PBEsol": 0.316, "LAK": 0.326}, {"member": "Sn at the (21-31) twin boundary of Ru (hcp), 3.21 per nm²", "note": "The clean boundary has 0.767 fΩ m² in r²SCAN. In r²SCAN and PBEsol and LAK this cell or the clean one lacks the second, refined self-consistent run, so their difference is less sure.", "r²SCAN": 0.131, "PBEsol": 0.121, "LAK": 0.144}, {"member": "Sn at the Σ11 (113)[1-10] symmetric tilt boundary of Ir (fcc), 2.72 per nm²", "note": "The clean boundary has 0.284 fΩ m² in r²SCAN. In r²SCAN and PBEsol and LAK and PBEsol+SOC this cell or the clean one lacks the second, refined self-consistent run, so their difference is less sure.", "r²SCAN": 0.175, "PBEsol": 0.173, "LAK": 0.18, "PBEsol+SOC": 0.166}, {"member": "Sn at the Σ11 (113)[1-10] symmetric tilt boundary of Mo (bcc), 3.04 per nm²", "note": "The clean boundary has 0.858 fΩ m² in r²SCAN. In r²SCAN and PBEsol and LAK this cell or the clean one lacks the second, refined self-consistent run, so their difference is less sure. In the transmission's longer slab r²SCAN leaves a force of 0.16 eV/Å on a relaxed atom.", "r²SCAN": 0.142, "PBEsol": 0.135, "LAK": 0.161}, {"member": "Sn at the Σ11 (113)[1-10] symmetric tilt boundary of Rh (fcc), 2.78 per nm²", "note": "The clean boundary has 0.194 fΩ m² in r²SCAN. In r²SCAN and PBEsol and LAK this cell or the clean one lacks the second, refined self-consistent run, so their difference is less sure.", "r²SCAN": 0.202, "PBEsol": 0.203, "LAK": 0.198}, {"member": "Sn at the Σ11 (332)[1-10] symmetric tilt boundary of Mo (bcc), 4.3 per nm²", "note": "The clean boundary has 0.914 fΩ m² in r²SCAN. In r²SCAN and PBEsol and LAK this cell or the clean one lacks the second, refined self-consistent run, so their difference is less sure. In the transmission's longer slab r²SCAN leaves a force of 0.13 eV/Å on a relaxed atom.", "r²SCAN": 0.064, "PBEsol": 0.048, "LAK": 0.086}, {"member": "Sn at the Σ13 (431)[-111] symmetric tilt boundary of Mo (bcc), 3.95 per nm²", "note": "The clean boundary has 0.811 fΩ m² in r²SCAN. In r²SCAN and PBEsol and LAK this cell or the clean one lacks the second, refined self-consistent run, so their difference is less sure. In the transmission's longer slab r²SCAN leaves a force of 0.13 eV/Å on a relaxed atom.", "r²SCAN": 0.245, "PBEsol": 0.243, "LAK": 0.251}, {"member": "Sn at the Σ13 (510)[001] symmetric tilt boundary of Mo (bcc), 3.95 per nm²", "note": "The clean boundary has 0.588 fΩ m² in r²SCAN. In r²SCAN and PBEsol and LAK this cell or the clean one lacks the second, refined self-consistent run, so their difference is less sure.", "r²SCAN": 0.394, "PBEsol": 0.374, "LAK": 0.416}, {"member": "Sn at the Σ17 (530)[001] symmetric tilt boundary of Mo (bcc), 3.46 per nm²", "note": "The clean boundary has 0.861 fΩ m² in r²SCAN. In r²SCAN and PBEsol and LAK this cell or the clean one lacks the second, refined self-consistent run, so their difference is less sure.", "r²SCAN": 0.123, "PBEsol": 0.117, "LAK": 0.122}, {"member": "Sn at the Σ19 (116)[1-10] symmetric tilt boundary of Mo (bcc), 3.27 per nm²", "note": "The clean boundary has 0.851 fΩ m² in r²SCAN. From its start at the searched site the grains slid by 0.4 Å, and neighbours' distances changed by up to 0.2 Å. So the boundary has changed its form, and the added resistance includes that. In r²SCAN and PBEsol and LAK this cell or the clean one lacks the second, refined self-consistent run, so their difference is less sure.", "r²SCAN": 0.235, "PBEsol": 0.22, "LAK": 0.25}, {"member": "Sn at the Σ3 (110) twist boundary of Mo (bcc), 2.37 per nm²", "note": "The clean boundary has 0.76 fΩ m² in r²SCAN. In r²SCAN and PBEsol and LAK this cell or the clean one lacks the second, refined self-consistent run, so their difference is less sure.", "r²SCAN": 0.263, "PBEsol": 0.236, "LAK": 0.295}, {"member": "Sn at the Σ3 (111)[1-10] symmetric tilt boundary of Ir (fcc), 3.12 per nm²", "note": "The clean boundary has 0.0979 fΩ m² in r²SCAN. In r²SCAN and PBEsol and LAK and PBEsol+SOC this cell or the clean one lacks the second, refined self-consistent run, so their difference is less sure.", "r²SCAN": 0.26, "PBEsol": 0.252, "LAK": 0.272, "PBEsol+SOC": 0.253}, {"member": "Sn at the Σ3 (111)[1-10] symmetric tilt boundary of Mo (bcc), 2.91 per nm²", "note": "The clean boundary has 0.787 fΩ m² in r²SCAN. In r²SCAN and PBEsol and LAK this cell or the clean one lacks the second, refined self-consistent run, so their difference is less sure.", "r²SCAN": 0.186, "PBEsol": 0.177, "LAK": 0.203}, {"member": "Sn at the Σ3 (111)[1-10] symmetric tilt boundary of Rh (fcc), 3.2 per nm²", "note": "The clean boundary has 0.0737 fΩ m² in r²SCAN. In r²SCAN the guest hardly binds to this boundary, if at all, so it wouldn't gather there. Its site lies 2.2 Å from the plane. In r²SCAN and PBEsol and LAK this cell or the clean one lacks the second, refined self-consistent run, so their difference is less sure.", "r²SCAN": 0.227, "PBEsol": 0.224, "LAK": 0.231}, {"member": "Sn at the Σ3 (111)[1-10] symmetric tilt boundary of W (bcc), 2.87 per nm²", "note": "The clean boundary has 1.47 fΩ m² in r²SCAN. In r²SCAN and PBEsol and LAK and PBEsol+SOC this cell or the clean one lacks the second, refined self-consistent run, so their difference is less sure.", "r²SCAN": 0.2, "PBEsol": 0.15, "LAK": 0.28, "PBEsol+SOC": 0.29}, {"member": "Sn at the Σ3 (112)[1-10] symmetric tilt boundary of Ir (fcc), 2.76 per nm²", "note": "The clean boundary has 0.575 fΩ m² in r²SCAN. In r²SCAN and PBEsol and LAK and PBEsol+SOC this cell or the clean one lacks the second, refined self-consistent run, so their difference is less sure.", "r²SCAN": 0.161, "PBEsol": 0.146, "LAK": 0.178, "PBEsol+SOC": 0.135}, {"member": "Sn at the Σ3 (112)[1-10] symmetric tilt boundary of Mo (bcc), 2.74 per nm²", "note": "The clean boundary has 0.66 fΩ m² in r²SCAN. In r²SCAN and PBEsol and LAK this cell or the clean one lacks the second, refined self-consistent run, so their difference is less sure. In the transmission's longer slab r²SCAN leaves a force of 0.12 eV/Å on a relaxed atom.", "r²SCAN": 0.227, "PBEsol": 0.199, "LAK": 0.263}, {"member": "Sn at the Σ3 (112)[1-10] symmetric tilt boundary of Rh (fcc), 2.83 per nm²", "note": "The clean boundary has 0.368 fΩ m² in r²SCAN. In r²SCAN and PBEsol and LAK this cell or the clean one lacks the second, refined self-consistent run, so their difference is less sure.", "r²SCAN": 0.126, "PBEsol": 0.116, "LAK": 0.135}, {"member": "Sn at the Σ3 (112)[1-10] symmetric tilt boundary of W (bcc), 2.71 per nm²", "note": "The clean boundary has 0.996 fΩ m² in r²SCAN. In r²SCAN and PBEsol and LAK and PBEsol+SOC this cell or the clean one lacks the second, refined self-consistent run, so their difference is less sure. In the transmission's longer slab r²SCAN leaves a force of 0.12 eV/Å on a relaxed atom.", "r²SCAN": 0.611, "PBEsol": 0.495, "LAK": 0.76, "PBEsol+SOC": 0.57}, {"member": "Sn at the Σ5 (001) twist boundary of Ir (fcc), 2.71 per nm²", "note": "The clean boundary has 0.604 fΩ m² in r²SCAN. In r²SCAN and PBEsol and LAK and PBEsol+SOC this cell or the clean one lacks the second, refined self-consistent run, so their difference is less sure.", "r²SCAN": 0.32, "PBEsol": 0.294, "LAK": 0.363, "PBEsol+SOC": 0.275}, {"member": "Sn at the Σ5 (001) twist boundary of Mo (bcc), 2.01 per nm²", "note": "The clean boundary has 1.12 fΩ m² in r²SCAN. In r²SCAN and PBEsol and LAK this cell or the clean one lacks the second, refined self-consistent run, so their difference is less sure. In the transmission's longer slab r²SCAN leaves a force of 0.12 eV/Å on a relaxed atom.", "r²SCAN": 0.1, "PBEsol": 0.08, "LAK": 0.1}, {"member": "Sn at the Σ5 (001) twist boundary of Rh (fcc), 2.77 per nm²", "note": "The clean boundary has 0.398 fΩ m² in r²SCAN. In r²SCAN and PBEsol and LAK this cell or the clean one lacks the second, refined self-consistent run, so their difference is less sure.", "r²SCAN": 0.181, "PBEsol": 0.174, "LAK": 0.187}, {"member": "Sn at the Σ5 (210)[001] symmetric tilt boundary of Ir (fcc), 3.03 per nm²", "note": "The clean boundary has 0.456 fΩ m² in r²SCAN. In r²SCAN and PBEsol and LAK and PBEsol+SOC this cell or the clean one lacks the second, refined self-consistent run, so their difference is less sure. In the transmission's longer slab r²SCAN leaves a force of 0.10 eV/Å on a relaxed atom.", "r²SCAN": 0.181, "PBEsol": 0.169, "LAK": 0.189, "PBEsol+SOC": 0.185}, {"member": "Sn at the Σ5 (210)[001] symmetric tilt boundary of Mo (bcc), 1.13 per nm²", "note": "The clean boundary has 0.946 fΩ m² in r²SCAN. In r²SCAN and PBEsol and LAK this cell or the clean one lacks the second, refined self-consistent run, so their difference is less sure.", "r²SCAN": 0.043, "PBEsol": 0.043, "LAK": 0.048}, {"member": "Sn at the Σ5 (210)[001] symmetric tilt boundary of Rh (fcc), 3.1 per nm²", "note": "The clean boundary has 0.309 fΩ m² in r²SCAN. In r²SCAN and PBEsol and LAK this cell or the clean one lacks the second, refined self-consistent run, so their difference is less sure. In the transmission's longer slab r²SCAN leaves a force of 0.11 eV/Å on a relaxed atom.", "r²SCAN": 0.16, "PBEsol": 0.152, "LAK": 0.166}, {"member": "Sn at the Σ5 (210)[001] symmetric tilt boundary of W (bcc), 1.11 per nm²", "note": "The clean boundary has 1.41 fΩ m² in r²SCAN. In r²SCAN and PBEsol and LAK and PBEsol+SOC this cell or the clean one lacks the second, refined self-consistent run, so their difference is less sure. In the transmission's longer slab r²SCAN leaves a force of 0.14 eV/Å on a relaxed atom.", "r²SCAN": 0.06, "PBEsol": 0.04, "LAK": 0.09, "PBEsol+SOC": 0.08}, {"member": "Sn at the Σ5 (310)[001] symmetric tilt boundary of Ir (fcc), 4.28 per nm²", "note": "The clean boundary has 0.789 fΩ m² in r²SCAN. From its start at the searched site the grains slid by 0.6 Å, and neighbours' distances changed by up to 0.4 Å. So the boundary has changed its form, and the added resistance includes that. In r²SCAN and PBEsol and LAK and PBEsol+SOC this cell or the clean one lacks the second, refined self-consistent run, so their difference is less sure. In the transmission's longer slab r²SCAN leaves a force of 0.11 eV/Å on a relaxed atom.", "r²SCAN": 0.048, "PBEsol": 0.032, "LAK": 0.062, "PBEsol+SOC": 0.029}, {"member": "Sn at the Σ5 (310)[001] symmetric tilt boundary of Mo (bcc), 3.19 per nm²", "note": "The clean boundary has 0.668 fΩ m² in r²SCAN. In r²SCAN and PBEsol and LAK this cell or the clean one lacks the second, refined self-consistent run, so their difference is less sure.", "r²SCAN": 0.416, "PBEsol": 0.382, "LAK": 0.46}, {"member": "Sn at the Σ5 (310)[001] symmetric tilt boundary of Rh (fcc), 4.38 per nm²", "note": "The clean boundary has 0.525 fΩ m² in r²SCAN. From its start at the searched site the grains slid by 0.6 Å, and neighbours' distances changed by up to 0.4 Å. So the boundary has changed its form, and the added resistance includes that. In r²SCAN and PBEsol and LAK this cell or the clean one lacks the second, refined self-consistent run, so their difference is less sure. In the transmission's longer slab r²SCAN leaves a force of 0.13 eV/Å on a relaxed atom.", "r²SCAN": 0.108, "PBEsol": 0.095, "LAK": 0.122}, {"member": "Sn at the Σ5 (310)[001] symmetric tilt boundary of W (bcc), 3.15 per nm²", "note": "The clean boundary has 1.13 fΩ m² in r²SCAN. In r²SCAN and PBEsol and LAK and PBEsol+SOC this cell or the clean one lacks the second, refined self-consistent run, so their difference is less sure.", "r²SCAN": 0.67, "PBEsol": 0.59, "LAK": 0.8, "PBEsol+SOC": 0.59}, {"member": "Sn at the Σ7 (0001) twist boundary of Ru (hcp), 2.26 per nm²", "note": "The clean boundary has 0.627 fΩ m² in r²SCAN. From its start at the searched site the grains slid by 0.6 Å, and neighbours' distances changed by up to 0.9 Å. So the boundary has changed its form, and the added resistance includes that. In r²SCAN and PBEsol and LAK this cell or the clean one lacks the second, refined self-consistent run, so their difference is less sure.", "r²SCAN": 0.312, "PBEsol": 0.314, "LAK": 0.315}, {"member": "Sn at the Σ7 (21-30)[0001] symmetric tilt boundary of Ru (hcp), 3.28 per nm²", "note": "The clean boundary has 0.576 fΩ m² in r²SCAN. In r²SCAN and PBEsol and LAK this cell or the clean one lacks the second, refined self-consistent run, so their difference is less sure.", "r²SCAN": 0.312, "PBEsol": 0.296, "LAK": 0.334}, {"member": "Sn at the Σ7 (321)[-111] symmetric tilt boundary of Ir (fcc), 3.62 per nm²", "note": "The clean boundary has 0.755 fΩ m² in r²SCAN. In r²SCAN and PBEsol and LAK and PBEsol+SOC this cell or the clean one lacks the second, refined self-consistent run, so their difference is less sure.", "r²SCAN": 0.15, "PBEsol": 0.145, "LAK": 0.156, "PBEsol+SOC": 0.158}, {"member": "Sn at the Σ7 (321)[-111] symmetric tilt boundary of Mo (bcc), 2.69 per nm²", "note": "The clean boundary has 0.767 fΩ m² in r²SCAN. In r²SCAN and PBEsol and LAK this cell or the clean one lacks the second, refined self-consistent run, so their difference is less sure. In the transmission's longer slab r²SCAN leaves a force of 0.12 eV/Å on a relaxed atom.", "r²SCAN": 0.173, "PBEsol": 0.157, "LAK": 0.197}, {"member": "Sn at the Σ7 (321)[-111] symmetric tilt boundary of Rh (fcc), 3.7 per nm²", "note": "The clean boundary has 0.503 fΩ m² in r²SCAN. In r²SCAN and PBEsol and LAK this cell or the clean one lacks the second, refined self-consistent run, so their difference is less sure.", "r²SCAN": 0.111, "PBEsol": 0.114, "LAK": 0.112}, {"member": "Sn at the Σ9 (114)[1-10] symmetric tilt boundary of Ir (fcc), 3.19 per nm²", "note": "The clean boundary has 0.55 fΩ m² in r²SCAN. Few or none of the search's random starts led straight to this form, so a lower one may well exist. In r²SCAN and PBEsol and LAK and PBEsol+SOC this cell or the clean one lacks the second, refined self-consistent run, so their difference is less sure.", "r²SCAN": 0.06, "PBEsol": 0.055, "LAK": 0.069, "PBEsol+SOC": 0.055}, {"member": "Sn at the Σ9 (114)[1-10] symmetric tilt boundary of Mo (bcc), 2.37 per nm²", "note": "The clean boundary has 0.891 fΩ m² in r²SCAN. In r²SCAN and PBEsol and LAK this cell or the clean one lacks the second, refined self-consistent run, so their difference is less sure.", "r²SCAN": 0.037, "PBEsol": 0.039, "LAK": 0.029}, {"member": "Sn at the Σ9 (114)[1-10] symmetric tilt boundary of Rh (fcc), 3.26 per nm²", "note": "The clean boundary has 0.41 fΩ m² in r²SCAN. In r²SCAN and PBEsol and LAK this cell or the clean one lacks the second, refined self-consistent run, so their difference is less sure.", "r²SCAN": 0.177, "PBEsol": 0.183, "LAK": 0.168}, {"member": "Sn at the Σ9 (221)[1-10] symmetric tilt boundary of Mo (bcc), 3.36 per nm²", "note": "The clean boundary has 0.894 fΩ m² in r²SCAN. In r²SCAN and PBEsol and LAK this cell or the clean one lacks the second, refined self-consistent run, so their difference is less sure. In the transmission's longer slab r²SCAN leaves a force of 0.10 eV/Å on a relaxed atom.", "r²SCAN": 0.217, "PBEsol": 0.2, "LAK": 0.245}, {"member": "Sn at the Σ9 (221)[1-10] symmetric tilt boundary of Rh (fcc), 2.31 per nm²", "note": "The clean boundary has 0.404 fΩ m² in r²SCAN. In r²SCAN and PBEsol and LAK this cell or the clean one lacks the second, refined self-consistent run, so their difference is less sure.", "r²SCAN": 0.108, "PBEsol": 0.103, "LAK": 0.114}, {"member": "Sn in place of Al at the (101)[010] symmetric tilt boundary of CuAl2 (θ phase), 4.34 per nm²", "note": "The clean boundary has 0.669 fΩ m² in r²SCAN. In r²SCAN and PBEsol and LAK this cell or the clean one lacks the second, refined self-consistent run, so their difference is less sure.", "r²SCAN": 0.088, "PBEsol": 0.068, "LAK": 0.093}, {"member": "Sn in place of Al at the (112)[1-10] symmetric tilt boundary of CuAl2 (θ phase), 1.21 per nm²", "note": "The clean boundary has 0.588 fΩ m² in r²SCAN. Its disturbed atoms lie in separate layers, or spread over more than 9 Å, so it may include a fault beside the named boundary, and its values are those of the whole. Few or none of the search's random starts led straight to this form, so a lower one may well exist. In r²SCAN and PBEsol and LAK this cell or the clean one lacks the second, refined self-consistent run, so their difference is less sure.", "r²SCAN": 0.012, "PBEsol": 0.014, "LAK": 0.014}, {"member": "Sn in place of Al at the (211) twin boundary of CuAl2 (θ phase), 2.71 per nm²", "note": "The clean boundary has 0.914 fΩ m² in r²SCAN. Its disturbed atoms lie in separate layers, or spread over more than 9 Å, so it may include a fault beside the named boundary, and its values are those of the whole. In r²SCAN and PBEsol and LAK this cell or the clean one lacks the second, refined self-consistent run, so their difference is less sure.", "r²SCAN": 0.022, "PBEsol": 0.016, "LAK": 0.022}, {"member": "Sn in place of Al at the Σ3 (111)[1-10] symmetric tilt boundary of NiAl (CsCl type), 3.52 per nm²", "note": "The clean boundary has 0.7 fΩ m² in r²SCAN. In r²SCAN and PBEsol and LAK this cell or the clean one lacks the second, refined self-consistent run, so their difference is less sure.", "r²SCAN": 0.002, "PBEsol": 0.004, "LAK": -0.002}, {"member": "Sn in place of Al at the Σ3 (111)[1-10] symmetric tilt boundary of RuAl (CsCl type), 3.24 per nm²", "note": "The clean boundary has 1.5 fΩ m² in r²SCAN. In r²SCAN and PBEsol and LAK this cell or the clean one lacks the second, refined self-consistent run, so their difference is less sure.", "r²SCAN": -0.4, "PBEsol": -0.41, "LAK": -0.4}, {"member": "Sn in place of Al at the Σ3 (112)[1-10] symmetric tilt boundary of NiAl (CsCl type), 2.49 per nm²", "note": "The clean boundary has 0.291 fΩ m² in r²SCAN. In r²SCAN and PBEsol and LAK this cell or the clean one lacks the second, refined self-consistent run, so their difference is less sure.", "r²SCAN": 0.031, "PBEsol": 0.033, "LAK": 0.026}, {"member": "Sn in place of Al at the Σ3 (112)[1-10] symmetric tilt boundary of RuAl (CsCl type), 2.29 per nm²", "note": "The clean boundary has 0.655 fΩ m² in r²SCAN. In r²SCAN and PBEsol and LAK this cell or the clean one lacks the second, refined self-consistent run, so their difference is less sure.", "r²SCAN": -0.028, "PBEsol": -0.016, "LAK": -0.043}, {"member": "Sn in place of Al at the Σ5 (310)[001] symmetric tilt boundary of CuAl2 (θ phase), 2.2 per nm²", "note": "The clean boundary has 0.502 fΩ m² in r²SCAN. Its disturbed atoms lie in separate layers, or spread over more than 9 Å, so it may include a fault beside the named boundary, and its values are those of the whole. In r²SCAN and PBEsol and LAK this cell or the clean one lacks the second, refined self-consistent run, so their difference is less sure.", "r²SCAN": 0.042, "PBEsol": 0.057, "LAK": 0.037}, {"member": "Sn in place of Al at the Σ5 (310)[001] symmetric tilt boundary of NiAl (CsCl type), 3.86 per nm²", "note": "The clean boundary has 0.575 fΩ m² in r²SCAN. In r²SCAN and PBEsol and LAK this cell or the clean one lacks the second, refined self-consistent run, so their difference is less sure.", "r²SCAN": 0.131, "PBEsol": 0.117, "LAK": 0.147}, {"member": "Sn in place of Al at the Σ5 (310)[001] symmetric tilt boundary of RuAl (CsCl type), 3.55 per nm²", "note": "The clean boundary has 2.39 fΩ m² in r²SCAN. In r²SCAN and PBEsol and LAK this cell or the clean one lacks the second, refined self-consistent run, so their difference is less sure. In the transmission's longer slab r²SCAN leaves a force of 0.11 eV/Å on a relaxed atom.", "r²SCAN": 0.06, "PBEsol": 0.09, "LAK": 0.02}, {"member": "Sn in place of Co at the Σ11 (113)[1-10] symmetric tilt boundary of CoSi2 (fluorite), 2.13 per nm²", "note": "The clean boundary has 1.99 fΩ m² in r²SCAN. In r²SCAN and PBEsol and LAK this cell or the clean one lacks the second, refined self-consistent run, so their difference is less sure.", "r²SCAN": 0.51, "PBEsol": 0.47, "LAK": 0.57}, {"member": "Sn in place of Cu at the (101)[010] symmetric tilt boundary of CuAl2 (θ phase), 4.34 per nm²", "note": "The clean boundary has 0.669 fΩ m² in r²SCAN. From its start at the searched site the grains slid by 0.2 Å, and neighbours' distances changed by up to 0.8 Å. So the boundary has changed its form, and the added resistance includes that. In r²SCAN and PBEsol and LAK this cell or the clean one lacks the second, refined self-consistent run, so their difference is less sure.", "r²SCAN": 0.337, "PBEsol": 0.253, "LAK": 0.378}, {"member": "Sn in place of Cu at the (112)[1-10] symmetric tilt boundary of CuAl2 (θ phase), 1.21 per nm²", "note": "The clean boundary has 0.588 fΩ m² in r²SCAN. Its disturbed atoms lie in separate layers, or spread over more than 9 Å, so it may include a fault beside the named boundary, and its values are those of the whole. Few or none of the search's random starts led straight to this form, so a lower one may well exist. In r²SCAN and PBEsol and LAK this cell or the clean one lacks the second, refined self-consistent run, so their difference is less sure.", "r²SCAN": 0.064, "PBEsol": 0.057, "LAK": 0.066}, {"member": "Sn in place of Cu at the (211) twin boundary of CuAl2 (θ phase), 2.71 per nm²", "note": "The clean boundary has 0.914 fΩ m² in r²SCAN. Its disturbed atoms lie in separate layers, or spread over more than 9 Å, so it may include a fault beside the named boundary, and its values are those of the whole. The dilute search set a lower form aside, since the host changed in it or the guest left. In r²SCAN and PBEsol and LAK this cell or the clean one lacks the second, refined self-consistent run, so their difference is less sure.", "r²SCAN": 0.148, "PBEsol": 0.124, "LAK": 0.157}, {"member": "Sn in place of Cu at the Σ5 (310)[001] symmetric tilt boundary of CuAl2 (θ phase), 2.2 per nm²", "note": "The clean boundary has 0.502 fΩ m² in r²SCAN. Its disturbed atoms lie in separate layers, or spread over more than 9 Å, so it may include a fault beside the named boundary, and its values are those of the whole. From its start at the searched site the grains slid by 0.6 Å, and neighbours' distances changed by up to 0.6 Å. So the boundary has changed its form, and the added resistance includes that. In r²SCAN and PBEsol and LAK this cell or the clean one lacks the second, refined self-consistent run, so their difference is less sure.", "r²SCAN": 0.151, "PBEsol": 0.149, "LAK": 0.157}, {"member": "Sn in place of Mo at the (112)[1-10] symmetric tilt boundary of MoSi2 (C11b), 2.44 per nm²", "note": "The clean boundary has 14.8 fΩ m² in r²SCAN. In r²SCAN and PBEsol and LAK this cell or the clean one lacks the second, refined self-consistent run, so their difference is less sure. That matters more in this crystal. In the transmission's longer slab r²SCAN leaves a force of 0.11 eV/Å on a relaxed atom. In r²SCAN, PBEsol and LAK: a crystal has few channels. ", "r²SCAN": -4.5, "PBEsol": -3.3, "LAK": -4.4}, {"member": "Sn in place of Ni at the (011) twin boundary of NiSi (MnP type), 3.01 per nm²", "note": "The clean boundary has 1.84 fΩ m² in r²SCAN. From its start at the searched site the grains slid by 0.1 Å, and neighbours' distances changed by up to 0.8 Å. So the boundary has changed its form, and the added resistance includes that. In r²SCAN and PBEsol and LAK this cell or the clean one lacks the second, refined self-consistent run, so their difference is less sure.", "r²SCAN": 0.41, "PBEsol": 0.39, "LAK": 0.41}, {"member": "Sn in place of Ni at the (110) twin boundary of NiSi (MnP type), 2.94 per nm²", "note": "The clean boundary has 1.17 fΩ m² in r²SCAN. From its start at the searched site the grains slid by 1.0 Å, and neighbours' distances changed by up to 1.5 Å. So the boundary has changed its form, and the added resistance includes that. In r²SCAN and PBEsol and LAK this cell or the clean one lacks the second, refined self-consistent run, so their difference is less sure.", "r²SCAN": 0.44, "PBEsol": 0.44, "LAK": 0.45}, {"member": "Sn in place of Ni at the Σ3 (111)[1-10] symmetric tilt boundary of NiAl (CsCl type), 3.52 per nm²", "note": "The clean boundary has 0.7 fΩ m² in r²SCAN. In r²SCAN and PBEsol and LAK this cell or the clean one lacks the second, refined self-consistent run, so their difference is less sure.", "r²SCAN": 0.419, "PBEsol": 0.4, "LAK": 0.428}, {"member": "Sn in place of Ni at the Σ3 (112)[1-10] symmetric tilt boundary of NiAl (CsCl type), 2.49 per nm²", "note": "The clean boundary has 0.291 fΩ m² in r²SCAN. From its start at the searched site the grains slid by 0.4 Å, and neighbours' distances changed by up to 0.4 Å. So the boundary has changed its form, and the added resistance includes that. In r²SCAN and PBEsol and LAK this cell or the clean one lacks the second, refined self-consistent run, so their difference is less sure.", "r²SCAN": 0.142, "PBEsol": 0.136, "LAK": 0.143}, {"member": "Sn in place of Ni at the Σ5 (310)[001] symmetric tilt boundary of NiAl (CsCl type), 3.86 per nm²", "note": "The clean boundary has 0.575 fΩ m² in r²SCAN. From its start at the searched site the grains slid by 1.0 Å, and neighbours' distances changed by up to 0.9 Å. So the boundary has changed its form, and the added resistance includes that. In r²SCAN and PBEsol and LAK this cell or the clean one lacks the second, refined self-consistent run, so their difference is less sure.", "r²SCAN": 0.349, "PBEsol": 0.313, "LAK": 0.389}, {"member": "Sn in place of Ni at the Σ9 (221)[1-10] symmetric tilt boundary of NiAl (CsCl type), 4.06 per nm²", "note": "The clean boundary has 1.11 fΩ m² in r²SCAN. Few or none of the search's random starts led straight to this form, so a lower one may well exist. In r²SCAN and PBEsol and LAK this cell or the clean one lacks the second, refined self-consistent run, so their difference is less sure.", "r²SCAN": 0.23, "PBEsol": 0.21, "LAK": 0.22}, {"member": "Sn in place of Ru at the Σ3 (111)[1-10] symmetric tilt boundary of RuAl (CsCl type), 3.24 per nm²", "note": "The clean boundary has 1.5 fΩ m² in r²SCAN. In r²SCAN the guest hardly binds to this boundary, if at all, so it wouldn't gather there. Its site lies 1.2 Å from the plane. In r²SCAN and PBEsol and LAK this cell or the clean one lacks the second, refined self-consistent run, so their difference is less sure.", "r²SCAN": 0.31, "PBEsol": 0.25, "LAK": 0.37}, {"member": "Sn in place of Ru at the Σ3 (112)[1-10] symmetric tilt boundary of RuAl (CsCl type), 2.29 per nm²", "note": "The clean boundary has 0.655 fΩ m² in r²SCAN. In r²SCAN and PBEsol and LAK this cell or the clean one lacks the second, refined self-consistent run, so their difference is less sure.", "r²SCAN": 0.588, "PBEsol": 0.59, "LAK": 0.581}, {"member": "Sn in place of Ru at the Σ5 (310)[001] symmetric tilt boundary of RuAl (CsCl type), 3.55 per nm²", "note": "The clean boundary has 2.39 fΩ m² in r²SCAN. In r²SCAN and PBEsol and LAK this cell or the clean one lacks the second, refined self-consistent run, so their difference is less sure. In the transmission's longer slab r²SCAN leaves a force of 0.11 eV/Å on a relaxed atom.", "r²SCAN": 0.13, "PBEsol": 0.13, "LAK": 0.14}, {"member": "Sn in place of Si at the (011) twin boundary of NiSi (MnP type), 3.01 per nm²", "note": "The clean boundary has 1.84 fΩ m² in r²SCAN. In r²SCAN and PBEsol and LAK this cell or the clean one lacks the second, refined self-consistent run, so their difference is less sure.", "r²SCAN": 0.22, "PBEsol": 0.21, "LAK": 0.23}, {"member": "Sn in place of Si at the (011) twin boundary of TiSi2 (C54), 3.53 per nm²", "note": "The clean boundary has 0.827 fΩ m² in r²SCAN. In r²SCAN and PBEsol and LAK this cell or the clean one lacks the second, refined self-consistent run, so their difference is less sure.", "r²SCAN": 0.171, "PBEsol": 0.177, "LAK": 0.164}, {"member": "Sn in place of Si at the (110) twin boundary of NiSi (MnP type), 2.94 per nm²", "note": "The clean boundary has 1.17 fΩ m² in r²SCAN. In r²SCAN and PBEsol and LAK this cell or the clean one lacks the second, refined self-consistent run, so their difference is less sure.", "r²SCAN": 0.26, "PBEsol": 0.25, "LAK": 0.28}, {"member": "Sn in place of Si at the (112)[1-10] symmetric tilt boundary of MoSi2 (C11b), 1.22 per nm²", "note": "The clean boundary has 14.8 fΩ m² in r²SCAN. In r²SCAN and PBEsol and LAK this cell or the clean one lacks the second, refined self-consistent run, so their difference is less sure. That matters more in this crystal. In the transmission's longer slab r²SCAN leaves a force of 0.10 eV/Å on a relaxed atom. In r²SCAN, PBEsol and LAK: a crystal has few channels. ", "r²SCAN": -3.8, "PBEsol": -4.1, "LAK": -3.4}, {"member": "Sn in place of Si at the (113) twin boundary of TiSi2 (C54), 2.79 per nm²", "note": "The clean boundary has 1.67 fΩ m² in r²SCAN. In r²SCAN and PBEsol and LAK this cell or the clean one lacks the second, refined self-consistent run, so their difference is less sure.", "r²SCAN": 0.24, "PBEsol": 0.25, "LAK": 0.22}, {"member": "Sn in place of Si at the (131) twin boundary of TiSi2 (C54), 2.74 per nm²", "note": "The clean boundary has 1.94 fΩ m² in r²SCAN. In r²SCAN and PBEsol and LAK this cell or the clean one lacks the second, refined self-consistent run, so their difference is less sure.", "r²SCAN": -0.22, "PBEsol": -0.21, "LAK": -0.21}, {"member": "Sn in place of Si at the Σ11 (113)[1-10] symmetric tilt boundary of CoSi2 (fluorite), 2.13 per nm²", "note": "The clean boundary has 1.99 fΩ m² in r²SCAN. In r²SCAN and PBEsol and LAK this cell or the clean one lacks the second, refined self-consistent run, so their difference is less sure.", "r²SCAN": 0.03, "PBEsol": 0.05, "LAK": 0.04}, {"member": "Sn in place of Ti at the (011) twin boundary of TiSi2 (C54), 3.53 per nm²", "note": "The clean boundary has 0.827 fΩ m² in r²SCAN. In r²SCAN and PBEsol and LAK this cell or the clean one lacks the second, refined self-consistent run, so their difference is less sure.", "r²SCAN": 1.29, "PBEsol": 1.26, "LAK": 1.34}, {"member": "Sn in place of Ti at the (113) twin boundary of TiSi2 (C54), 2.79 per nm²", "note": "The clean boundary has 1.67 fΩ m² in r²SCAN. In r²SCAN and PBEsol and LAK this cell or the clean one lacks the second, refined self-consistent run, so their difference is less sure.", "r²SCAN": 0.87, "PBEsol": 0.91, "LAK": 0.88}, {"member": "Sn in place of Ti at the (131) twin boundary of TiSi2 (C54), 2.74 per nm²", "note": "The clean boundary has 1.94 fΩ m² in r²SCAN. From its start at the searched site the grains slid by 0.5 Å, and neighbours' distances changed by up to 0.3 Å. So the boundary has changed its form, and the added resistance includes that. In r²SCAN and PBEsol and LAK this cell or the clean one lacks the second, refined self-consistent run, so their difference is less sure.", "r²SCAN": 0.31, "PBEsol": 0.3, "LAK": 0.32}], "agreement": {"margin": 0.004, "all methods": {"on_each_member's_sign": {"agree": 81, "disagree": 0, "too_close_to_tell": 1}, "on_each_pair's_order": {"agree": 3093, "disagree": 128, "too_close_to_tell": 100}}, "PBEsol against r²SCAN": {"on_each_member's_sign": {"agree": 81, "disagree": 0, "too_close_to_tell": 1}, "on_each_pair's_order": {"agree": 3163, "disagree": 46, "too_close_to_tell": 112}, "mean_difference": -0.000122, "mean_absolute_difference_as_percent_of_the_mean_size": 10.5, "mean_absolute_difference_in_changes_between_members_as_percent_of_their_mean_size": 13.9}, "LAK against r²SCAN": {"on_each_member's_sign": {"agree": 81, "disagree": 0, "too_close_to_tell": 1}, "on_each_pair's_order": {"agree": 3189, "disagree": 43, "too_close_to_tell": 89}, "mean_difference": 0.02, "mean_absolute_difference_as_percent_of_the_mean_size": 7.3, "mean_absolute_difference_in_changes_between_members_as_percent_of_their_mean_size": 8.4}, "PBEsol+SOC against r²SCAN": {"on_each_member's_sign": {"agree": 12, "disagree": 0}, "on_each_pair's_order": {"agree": 62, "disagree": 3, "too_close_to_tell": 1}, "mean_difference": -0.00917, "mean_absolute_difference_as_percent_of_the_mean_size": 12.2, "mean_absolute_difference_in_changes_between_members_as_percent_of_their_mean_size": 20.9}}}, {"quantity": "the added resistance, in % of the clean boundary's", "methods_and_checks": [{"for": ["Sn at the (10-11)[1-210] symmetric tilt boundary of Ru (hcp), 2.53 per nm²", "Sn at the (10-12)[1-210] symmetric tilt boundary of Ru (hcp), 2.92 per nm²", "Sn at the (10-13)[1-210] symmetric tilt boundary of Ru (hcp), 2.25 per nm²", "Sn at the (11-21)[1-100] symmetric tilt boundary of Ru (hcp), 2.39 per nm²", "Sn at the (11-22)[1-100] symmetric tilt boundary of Ru (hcp), 4.23 per nm²", "Sn at the (11-23)[1-100] symmetric tilt boundary of Ru (hcp), 3.63 per nm²", "Sn at the (11-24)[1-100] symmetric tilt boundary of Ru (hcp), 3.1 per nm²", "Sn at the (20-21)[1-210] symmetric tilt boundary of Ru (hcp), 4.18 per nm²", "Sn at the (21-31) twin boundary of Ru (hcp), 3.21 per nm²", "Sn at the Σ11 (113)[1-10] symmetric tilt boundary of Mo (bcc), 3.04 per nm²", "Sn at the Σ11 (113)[1-10] symmetric tilt boundary of Rh (fcc), 2.78 per nm²", "Sn at the Σ11 (332)[1-10] symmetric tilt boundary of Mo (bcc), 4.3 per nm²", "Sn at the Σ13 (431)[-111] symmetric tilt boundary of Mo (bcc), 3.95 per nm²", "Sn at the Σ13 (510)[001] symmetric tilt boundary of Mo (bcc), 3.95 per nm²", "Sn at the Σ17 (530)[001] symmetric tilt boundary of Mo (bcc), 3.46 per nm²", "Sn at the Σ19 (116)[1-10] symmetric tilt boundary of Mo (bcc), 3.27 per nm²", "Sn at the Σ3 (110) twist boundary of Mo (bcc), 2.37 per nm²", "Sn at the Σ3 (111)[1-10] symmetric tilt boundary of Mo (bcc), 2.91 per nm²", "Sn at the Σ3 (111)[1-10] symmetric tilt boundary of Rh (fcc), 3.2 per nm²", "Sn at the Σ3 (112)[1-10] symmetric tilt boundary of Mo (bcc), 2.74 per nm²", "Sn at the Σ3 (112)[1-10] symmetric tilt boundary of Rh (fcc), 2.83 per nm²", "Sn at the Σ5 (001) twist boundary of Mo (bcc), 2.01 per nm²", "Sn at the Σ5 (001) twist boundary of Rh (fcc), 2.77 per nm²", "Sn at the Σ5 (210)[001] symmetric tilt boundary of Mo (bcc), 1.13 per nm²", "Sn at the Σ5 (210)[001] symmetric tilt boundary of Rh (fcc), 3.1 per nm²", "Sn at the Σ5 (310)[001] symmetric tilt boundary of Mo (bcc), 3.19 per nm²", "Sn at the Σ5 (310)[001] symmetric tilt boundary of Rh (fcc), 4.38 per nm²", "Sn at the Σ7 (0001) twist boundary of Ru (hcp), 2.26 per nm²", "Sn at the Σ7 (21-30)[0001] symmetric tilt boundary of Ru (hcp), 3.28 per nm²", "Sn at the Σ7 (321)[-111] symmetric tilt boundary of Mo (bcc), 2.69 per nm²", "Sn at the Σ7 (321)[-111] symmetric tilt boundary of Rh (fcc), 3.7 per nm²", "Sn at the Σ9 (114)[1-10] symmetric tilt boundary of Mo (bcc), 2.37 per nm²", "Sn at the Σ9 (114)[1-10] symmetric tilt boundary of Rh (fcc), 3.26 per nm²", "Sn at the Σ9 (221)[1-10] symmetric tilt boundary of Mo (bcc), 3.36 per nm²", "Sn at the Σ9 (221)[1-10] symmetric tilt boundary of Rh (fcc), 2.31 per nm²", "Sn in place of Al at the (101)[010] symmetric tilt boundary of CuAl2 (θ phase), 4.34 per nm²", "Sn in place of Al at the (112)[1-10] symmetric tilt boundary of CuAl2 (θ phase), 1.21 per nm²", "Sn in place of Al at the (211) twin boundary of CuAl2 (θ phase), 2.71 per nm²", "Sn in place of Al at the Σ3 (111)[1-10] symmetric tilt boundary of NiAl (CsCl type), 3.52 per nm²", "Sn in place of Al at the Σ3 (111)[1-10] symmetric tilt boundary of RuAl (CsCl type), 3.24 per nm²", "Sn in place of Al at the Σ3 (112)[1-10] symmetric tilt boundary of NiAl (CsCl type), 2.49 per nm²", "Sn in place of Al at the Σ3 (112)[1-10] symmetric tilt boundary of RuAl (CsCl type), 2.29 per nm²", "Sn in place of Al at the Σ5 (310)[001] symmetric tilt boundary of CuAl2 (θ phase), 2.2 per nm²", "Sn in place of Al at the Σ5 (310)[001] symmetric tilt boundary of NiAl (CsCl type), 3.86 per nm²", "Sn in place of Al at the Σ5 (310)[001] symmetric tilt boundary of RuAl (CsCl type), 3.55 per nm²", "Sn in place of Co at the Σ11 (113)[1-10] symmetric tilt boundary of CoSi2 (fluorite), 2.13 per nm²", "Sn in place of Cu at the (101)[010] symmetric tilt boundary of CuAl2 (θ phase), 4.34 per nm²", "Sn in place of Cu at the (112)[1-10] symmetric tilt boundary of CuAl2 (θ phase), 1.21 per nm²", "Sn in place of Cu at the (211) twin boundary of CuAl2 (θ phase), 2.71 per nm²", "Sn in place of Cu at the Σ5 (310)[001] symmetric tilt boundary of CuAl2 (θ phase), 2.2 per nm²", "Sn in place of Mo at the (112)[1-10] symmetric tilt boundary of MoSi2 (C11b), 2.44 per nm²", "Sn in place of Ni at the (011) twin boundary of NiSi (MnP type), 3.01 per nm²", "Sn in place of Ni at the (110) twin boundary of NiSi (MnP type), 2.94 per nm²", "Sn in place of Ni at the Σ3 (111)[1-10] symmetric tilt boundary of NiAl (CsCl type), 3.52 per nm²", "Sn in place of Ni at the Σ3 (112)[1-10] symmetric tilt boundary of NiAl (CsCl type), 2.49 per nm²", "Sn in place of Ni at the Σ5 (310)[001] symmetric tilt boundary of NiAl (CsCl type), 3.86 per nm²", "Sn in place of Ni at the Σ9 (221)[1-10] symmetric tilt boundary of NiAl (CsCl type), 4.06 per nm²", "Sn in place of Ru at the Σ3 (111)[1-10] symmetric tilt boundary of RuAl (CsCl type), 3.24 per nm²", "Sn in place of Ru at the Σ3 (112)[1-10] symmetric tilt boundary of RuAl (CsCl type), 2.29 per nm²", "Sn in place of Ru at the Σ5 (310)[001] symmetric tilt boundary of RuAl (CsCl type), 3.55 per nm²", "Sn in place of Si at the (011) twin boundary of NiSi (MnP type), 3.01 per nm²", "Sn in place of Si at the (011) twin boundary of TiSi2 (C54), 3.53 per nm²", "Sn in place of Si at the (110) twin boundary of NiSi (MnP type), 2.94 per nm²", "Sn in place of Si at the (112)[1-10] symmetric tilt boundary of MoSi2 (C11b), 1.22 per nm²", "Sn in place of Si at the (113) twin boundary of TiSi2 (C54), 2.79 per nm²", "Sn in place of Si at the (131) twin boundary of TiSi2 (C54), 2.74 per nm²", "Sn in place of Si at the Σ11 (113)[1-10] symmetric tilt boundary of CoSi2 (fluorite), 2.13 per nm²", "Sn in place of Ti at the (011) twin boundary of TiSi2 (C54), 3.53 per nm²", "Sn in place of Ti at the (113) twin boundary of TiSi2 (C54), 2.79 per nm²", "Sn in place of Ti at the (131) twin boundary of TiSi2 (C54), 2.74 per nm²"], "about": "Landauer transmission from plane-wave DFT, in r²SCAN, PBEsol and LAK (the meta-GGA of Lebeda, Aschebrock and Kümmel), across one flat, ordered boundary that r²SCAN relaxed from potentials' proposals. The resistance leaves out the perfect crystals' ballistic one. We found no usable measurement of what a known amount of an impurity adds to a boundary's resistance. On elemental metals' clean boundaries this method missed its lab check, as in earlier studies, since real polycrystals resisted up to several times as much. The guests are an ordered array, relaxed from the lowest site that a dilute search found."}, {"for": ["Sn at the Σ11 (113)[1-10] symmetric tilt boundary of Ir (fcc), 2.72 per nm²", "Sn at the Σ3 (111)[1-10] symmetric tilt boundary of Ir (fcc), 3.12 per nm²", "Sn at the Σ3 (111)[1-10] symmetric tilt boundary of W (bcc), 2.87 per nm²", "Sn at the Σ3 (112)[1-10] symmetric tilt boundary of Ir (fcc), 2.76 per nm²", "Sn at the Σ3 (112)[1-10] symmetric tilt boundary of W (bcc), 2.71 per nm²", "Sn at the Σ5 (001) twist boundary of Ir (fcc), 2.71 per nm²", "Sn at the Σ5 (210)[001] symmetric tilt boundary of Ir (fcc), 3.03 per nm²", "Sn at the Σ5 (210)[001] symmetric tilt boundary of W (bcc), 1.11 per nm²", "Sn at the Σ5 (310)[001] symmetric tilt boundary of Ir (fcc), 4.28 per nm²", "Sn at the Σ5 (310)[001] symmetric tilt boundary of W (bcc), 3.15 per nm²", "Sn at the Σ7 (321)[-111] symmetric tilt boundary of Ir (fcc), 3.62 per nm²", "Sn at the Σ9 (114)[1-10] symmetric tilt boundary of Ir (fcc), 3.19 per nm²"], "about": "Landauer transmission from plane-wave DFT, in r²SCAN, PBEsol, LAK (the meta-GGA of Lebeda, Aschebrock and Kümmel) and PBEsol+SOC (with spin–orbit coupling), across one flat, ordered boundary that r²SCAN relaxed from potentials' proposals. The resistance leaves out the perfect crystals' ballistic one. We found no usable measurement of what a known amount of an impurity adds to a boundary's resistance. On elemental metals' clean boundaries this method missed its lab check, as in earlier studies, since real polycrystals resisted up to several times as much. The guests are an ordered array, relaxed from the lowest site that a dilute search found."}], "members": [{"member": "Sn at the (10-11)[1-210] symmetric tilt boundary of Ru (hcp), 2.53 per nm²", "note": "The clean boundary has 0.284 fΩ m² in r²SCAN. In r²SCAN and PBEsol and LAK this cell or the clean one lacks the second, refined self-consistent run, so their difference is less sure.", "r²SCAN": 112.0, "PBEsol": 114.0, "LAK": 111.0}, {"member": "Sn at the (10-12)[1-210] symmetric tilt boundary of Ru (hcp), 2.92 per nm²", "note": "The clean boundary has 0.544 fΩ m² in r²SCAN. In r²SCAN and PBEsol and LAK this cell or the clean one lacks the second, refined self-consistent run, so their difference is less sure. In the transmission's longer slab r²SCAN leaves a force of 0.11 eV/Å on a relaxed atom.", "r²SCAN": 19.0, "PBEsol": 19.0, "LAK": 19.0}, {"member": "Sn at the (10-13)[1-210] symmetric tilt boundary of Ru (hcp), 2.25 per nm²", "note": "The clean boundary has 0.319 fΩ m² in r²SCAN. In r²SCAN and PBEsol and LAK this cell or the clean one lacks the second, refined self-consistent run, so their difference is less sure. In the transmission's longer slab r²SCAN leaves a force of 0.14 eV/Å on a relaxed atom.", "r²SCAN": 64.0, "PBEsol": 64.0, "LAK": 65.0}, {"member": "Sn at the (11-21)[1-100] symmetric tilt boundary of Ru (hcp), 2.39 per nm²", "note": "The clean boundary has 0.396 fΩ m² in r²SCAN. In r²SCAN and PBEsol and LAK this cell or the clean one lacks the second, refined self-consistent run, so their difference is less sure.", "r²SCAN": 41.0, "PBEsol": 41.0, "LAK": 42.0}, {"member": "Sn at the (11-22)[1-100] symmetric tilt boundary of Ru (hcp), 4.23 per nm²", "note": "The clean boundary has 0.392 fΩ m² in r²SCAN. In r²SCAN and PBEsol and LAK this cell or the clean one lacks the second, refined self-consistent run, so their difference is less sure.", "r²SCAN": 74.0, "PBEsol": 74.0, "LAK": 74.0}, {"member": "Sn at the (11-23)[1-100] symmetric tilt boundary of Ru (hcp), 3.63 per nm²", "note": "The clean boundary has 0.649 fΩ m² in r²SCAN. In r²SCAN and PBEsol and LAK this cell or the clean one lacks the second, refined self-consistent run, so their difference is less sure. In the transmission's longer slab r²SCAN leaves a force of 0.13 eV/Å on a relaxed atom.", "r²SCAN": 7.0, "PBEsol": 6.0, "LAK": 8.0}, {"member": "Sn at the (11-24)[1-100] symmetric tilt boundary of Ru (hcp), 3.1 per nm²", "note": "The clean boundary has 0.743 fΩ m² in r²SCAN. In r²SCAN and PBEsol and LAK this cell or the clean one lacks the second, refined self-consistent run, so their difference is less sure. In the transmission's longer slab r²SCAN leaves a force of 0.18 eV/Å on a relaxed atom.", "r²SCAN": 2.0, "PBEsol": 2.0, "LAK": 3.0}, {"member": "Sn at the (20-21)[1-210] symmetric tilt boundary of Ru (hcp), 4.18 per nm²", "note": "The clean boundary has 0.466 fΩ m² in r²SCAN. In r²SCAN and PBEsol and LAK this cell or the clean one lacks the second, refined self-consistent run, so their difference is less sure. In the transmission's longer slab r²SCAN leaves a force of 0.17 eV/Å on a relaxed atom.", "r²SCAN": 68.0, "PBEsol": 67.0, "LAK": 70.0}, {"member": "Sn at the (21-31) twin boundary of Ru (hcp), 3.21 per nm²", "note": "The clean boundary has 0.767 fΩ m² in r²SCAN. In r²SCAN and PBEsol and LAK this cell or the clean one lacks the second, refined self-consistent run, so their difference is less sure.", "r²SCAN": 17.0, "PBEsol": 16.0, "LAK": 18.0}, {"member": "Sn at the Σ11 (113)[1-10] symmetric tilt boundary of Ir (fcc), 2.72 per nm²", "note": "The clean boundary has 0.284 fΩ m² in r²SCAN. In r²SCAN and PBEsol and LAK and PBEsol+SOC this cell or the clean one lacks the second, refined self-consistent run, so their difference is less sure.", "r²SCAN": 62.0, "PBEsol": 62.0, "LAK": 60.0, "PBEsol+SOC": 50.0}, {"member": "Sn at the Σ11 (113)[1-10] symmetric tilt boundary of Mo (bcc), 3.04 per nm²", "note": "The clean boundary has 0.858 fΩ m² in r²SCAN. In r²SCAN and PBEsol and LAK this cell or the clean one lacks the second, refined self-consistent run, so their difference is less sure. In the transmission's longer slab r²SCAN leaves a force of 0.16 eV/Å on a relaxed atom.", "r²SCAN": 17.0, "PBEsol": 17.0, "LAK": 18.0}, {"member": "Sn at the Σ11 (113)[1-10] symmetric tilt boundary of Rh (fcc), 2.78 per nm²", "note": "The clean boundary has 0.194 fΩ m² in r²SCAN. In r²SCAN and PBEsol and LAK this cell or the clean one lacks the second, refined self-consistent run, so their difference is less sure.", "r²SCAN": 104.0, "PBEsol": 101.0, "LAK": 106.0}, {"member": "Sn at the Σ11 (332)[1-10] symmetric tilt boundary of Mo (bcc), 4.3 per nm²", "note": "The clean boundary has 0.914 fΩ m² in r²SCAN. In r²SCAN and PBEsol and LAK this cell or the clean one lacks the second, refined self-consistent run, so their difference is less sure. In the transmission's longer slab r²SCAN leaves a force of 0.13 eV/Å on a relaxed atom.", "r²SCAN": 7.0, "PBEsol": 5.0, "LAK": 9.0}, {"member": "Sn at the Σ13 (431)[-111] symmetric tilt boundary of Mo (bcc), 3.95 per nm²", "note": "The clean boundary has 0.811 fΩ m² in r²SCAN. In r²SCAN and PBEsol and LAK this cell or the clean one lacks the second, refined self-consistent run, so their difference is less sure. In the transmission's longer slab r²SCAN leaves a force of 0.13 eV/Å on a relaxed atom.", "r²SCAN": 30.0, "PBEsol": 32.0, "LAK": 29.0}, {"member": "Sn at the Σ13 (510)[001] symmetric tilt boundary of Mo (bcc), 3.95 per nm²", "note": "The clean boundary has 0.588 fΩ m² in r²SCAN. In r²SCAN and PBEsol and LAK this cell or the clean one lacks the second, refined self-consistent run, so their difference is less sure.", "r²SCAN": 67.0, "PBEsol": 67.0, "LAK": 67.0}, {"member": "Sn at the Σ17 (530)[001] symmetric tilt boundary of Mo (bcc), 3.46 per nm²", "note": "The clean boundary has 0.861 fΩ m² in r²SCAN. In r²SCAN and PBEsol and LAK this cell or the clean one lacks the second, refined self-consistent run, so their difference is less sure.", "r²SCAN": 14.0, "PBEsol": 14.0, "LAK": 13.0}, {"member": "Sn at the Σ19 (116)[1-10] symmetric tilt boundary of Mo (bcc), 3.27 per nm²", "note": "The clean boundary has 0.851 fΩ m² in r²SCAN. From its start at the searched site the grains slid by 0.4 Å, and neighbours' distances changed by up to 0.2 Å. So the boundary has changed its form, and the added resistance includes that. In r²SCAN and PBEsol and LAK this cell or the clean one lacks the second, refined self-consistent run, so their difference is less sure.", "r²SCAN": 28.0, "PBEsol": 27.0, "LAK": 28.0}, {"member": "Sn at the Σ3 (110) twist boundary of Mo (bcc), 2.37 per nm²", "note": "The clean boundary has 0.76 fΩ m² in r²SCAN. In r²SCAN and PBEsol and LAK this cell or the clean one lacks the second, refined self-consistent run, so their difference is less sure.", "r²SCAN": 35.0, "PBEsol": 32.0, "LAK": 37.0}, {"member": "Sn at the Σ3 (111)[1-10] symmetric tilt boundary of Ir (fcc), 3.12 per nm²", "note": "The clean boundary has 0.0979 fΩ m² in r²SCAN. In r²SCAN and PBEsol and LAK and PBEsol+SOC this cell or the clean one lacks the second, refined self-consistent run, so their difference is less sure.", "r²SCAN": 265.0, "PBEsol": 261.0, "LAK": 273.0, "PBEsol+SOC": 184.0}, {"member": "Sn at the Σ3 (111)[1-10] symmetric tilt boundary of Mo (bcc), 2.91 per nm²", "note": "The clean boundary has 0.787 fΩ m² in r²SCAN. In r²SCAN and PBEsol and LAK this cell or the clean one lacks the second, refined self-consistent run, so their difference is less sure.", "r²SCAN": 24.0, "PBEsol": 23.0, "LAK": 25.0}, {"member": "Sn at the Σ3 (111)[1-10] symmetric tilt boundary of Rh (fcc), 3.2 per nm²", "note": "The clean boundary has 0.0737 fΩ m² in r²SCAN. In r²SCAN the guest hardly binds to this boundary, if at all, so it wouldn't gather there. Its site lies 2.2 Å from the plane. In r²SCAN and PBEsol and LAK this cell or the clean one lacks the second, refined self-consistent run, so their difference is less sure.", "r²SCAN": 308.0, "PBEsol": 287.0, "LAK": 344.0}, {"member": "Sn at the Σ3 (111)[1-10] symmetric tilt boundary of W (bcc), 2.87 per nm²", "note": "The clean boundary has 1.47 fΩ m² in r²SCAN. In r²SCAN and PBEsol and LAK and PBEsol+SOC this cell or the clean one lacks the second, refined self-consistent run, so their difference is less sure.", "r²SCAN": 14.0, "PBEsol": 11.0, "LAK": 17.0, "PBEsol+SOC": 20.0}, {"member": "Sn at the Σ3 (112)[1-10] symmetric tilt boundary of Ir (fcc), 2.76 per nm²", "note": "The clean boundary has 0.575 fΩ m² in r²SCAN. In r²SCAN and PBEsol and LAK and PBEsol+SOC this cell or the clean one lacks the second, refined self-consistent run, so their difference is less sure.", "r²SCAN": 28.0, "PBEsol": 26.0, "LAK": 29.0, "PBEsol+SOC": 22.0}, {"member": "Sn at the Σ3 (112)[1-10] symmetric tilt boundary of Mo (bcc), 2.74 per nm²", "note": "The clean boundary has 0.66 fΩ m² in r²SCAN. In r²SCAN and PBEsol and LAK this cell or the clean one lacks the second, refined self-consistent run, so their difference is less sure. In the transmission's longer slab r²SCAN leaves a force of 0.12 eV/Å on a relaxed atom.", "r²SCAN": 34.0, "PBEsol": 31.0, "LAK": 39.0}, {"member": "Sn at the Σ3 (112)[1-10] symmetric tilt boundary of Rh (fcc), 2.83 per nm²", "note": "The clean boundary has 0.368 fΩ m² in r²SCAN. In r²SCAN and PBEsol and LAK this cell or the clean one lacks the second, refined self-consistent run, so their difference is less sure.", "r²SCAN": 34.0, "PBEsol": 30.0, "LAK": 39.0}, {"member": "Sn at the Σ3 (112)[1-10] symmetric tilt boundary of W (bcc), 2.71 per nm²", "note": "The clean boundary has 0.996 fΩ m² in r²SCAN. In r²SCAN and PBEsol and LAK and PBEsol+SOC this cell or the clean one lacks the second, refined self-consistent run, so their difference is less sure. In the transmission's longer slab r²SCAN leaves a force of 0.12 eV/Å on a relaxed atom.", "r²SCAN": 61.0, "PBEsol": 51.0, "LAK": 69.0, "PBEsol+SOC": 48.0}, {"member": "Sn at the Σ5 (001) twist boundary of Ir (fcc), 2.71 per nm²", "note": "The clean boundary has 0.604 fΩ m² in r²SCAN. In r²SCAN and PBEsol and LAK and PBEsol+SOC this cell or the clean one lacks the second, refined self-consistent run, so their difference is less sure.", "r²SCAN": 53.0, "PBEsol": 49.0, "LAK": 58.0, "PBEsol+SOC": 45.0}, {"member": "Sn at the Σ5 (001) twist boundary of Mo (bcc), 2.01 per nm²", "note": "The clean boundary has 1.12 fΩ m² in r²SCAN. In r²SCAN and PBEsol and LAK this cell or the clean one lacks the second, refined self-consistent run, so their difference is less sure. In the transmission's longer slab r²SCAN leaves a force of 0.12 eV/Å on a relaxed atom.", "r²SCAN": 9.0, "PBEsol": 8.0, "LAK": 9.0}, {"member": "Sn at the Σ5 (001) twist boundary of Rh (fcc), 2.77 per nm²", "note": "The clean boundary has 0.398 fΩ m² in r²SCAN. In r²SCAN and PBEsol and LAK this cell or the clean one lacks the second, refined self-consistent run, so their difference is less sure.", "r²SCAN": 45.0, "PBEsol": 41.0, "LAK": 50.0}, {"member": "Sn at the Σ5 (210)[001] symmetric tilt boundary of Ir (fcc), 3.03 per nm²", "note": "The clean boundary has 0.456 fΩ m² in r²SCAN. In r²SCAN and PBEsol and LAK and PBEsol+SOC this cell or the clean one lacks the second, refined self-consistent run, so their difference is less sure. In the transmission's longer slab r²SCAN leaves a force of 0.10 eV/Å on a relaxed atom.", "r²SCAN": 40.0, "PBEsol": 38.0, "LAK": 39.0, "PBEsol+SOC": 37.0}, {"member": "Sn at the Σ5 (210)[001] symmetric tilt boundary of Mo (bcc), 1.13 per nm²", "note": "The clean boundary has 0.946 fΩ m² in r²SCAN. In r²SCAN and PBEsol and LAK this cell or the clean one lacks the second, refined self-consistent run, so their difference is less sure.", "r²SCAN": 5.0, "PBEsol": 5.0, "LAK": 5.0}, {"member": "Sn at the Σ5 (210)[001] symmetric tilt boundary of Rh (fcc), 3.1 per nm²", "note": "The clean boundary has 0.309 fΩ m² in r²SCAN. In r²SCAN and PBEsol and LAK this cell or the clean one lacks the second, refined self-consistent run, so their difference is less sure. In the transmission's longer slab r²SCAN leaves a force of 0.11 eV/Å on a relaxed atom.", "r²SCAN": 52.0, "PBEsol": 48.0, "LAK": 55.0}, {"member": "Sn at the Σ5 (210)[001] symmetric tilt boundary of W (bcc), 1.11 per nm²", "note": "The clean boundary has 1.41 fΩ m² in r²SCAN. In r²SCAN and PBEsol and LAK and PBEsol+SOC this cell or the clean one lacks the second, refined self-consistent run, so their difference is less sure. In the transmission's longer slab r²SCAN leaves a force of 0.14 eV/Å on a relaxed atom.", "r²SCAN": 4.0, "PBEsol": 3.0, "LAK": 6.0, "PBEsol+SOC": 5.0}, {"member": "Sn at the Σ5 (310)[001] symmetric tilt boundary of Ir (fcc), 4.28 per nm²", "note": "The clean boundary has 0.789 fΩ m² in r²SCAN. From its start at the searched site the grains slid by 0.6 Å, and neighbours' distances changed by up to 0.4 Å. So the boundary has changed its form, and the added resistance includes that. In r²SCAN and PBEsol and LAK and PBEsol+SOC this cell or the clean one lacks the second, refined self-consistent run, so their difference is less sure. In the transmission's longer slab r²SCAN leaves a force of 0.11 eV/Å on a relaxed atom.", "r²SCAN": 6.0, "PBEsol": 4.0, "LAK": 8.0, "PBEsol+SOC": 3.0}, {"member": "Sn at the Σ5 (310)[001] symmetric tilt boundary of Mo (bcc), 3.19 per nm²", "note": "The clean boundary has 0.668 fΩ m² in r²SCAN. In r²SCAN and PBEsol and LAK this cell or the clean one lacks the second, refined self-consistent run, so their difference is less sure.", "r²SCAN": 62.0, "PBEsol": 60.0, "LAK": 65.0}, {"member": "Sn at the Σ5 (310)[001] symmetric tilt boundary of Rh (fcc), 4.38 per nm²", "note": "The clean boundary has 0.525 fΩ m² in r²SCAN. From its start at the searched site the grains slid by 0.6 Å, and neighbours' distances changed by up to 0.4 Å. So the boundary has changed its form, and the added resistance includes that. In r²SCAN and PBEsol and LAK this cell or the clean one lacks the second, refined self-consistent run, so their difference is less sure. In the transmission's longer slab r²SCAN leaves a force of 0.13 eV/Å on a relaxed atom.", "r²SCAN": 21.0, "PBEsol": 17.0, "LAK": 24.0}, {"member": "Sn at the Σ5 (310)[001] symmetric tilt boundary of W (bcc), 3.15 per nm²", "note": "The clean boundary has 1.13 fΩ m² in r²SCAN. In r²SCAN and PBEsol and LAK and PBEsol+SOC this cell or the clean one lacks the second, refined self-consistent run, so their difference is less sure.", "r²SCAN": 59.0, "PBEsol": 57.0, "LAK": 62.0, "PBEsol+SOC": 48.0}, {"member": "Sn at the Σ7 (0001) twist boundary of Ru (hcp), 2.26 per nm²", "note": "The clean boundary has 0.627 fΩ m² in r²SCAN. From its start at the searched site the grains slid by 0.6 Å, and neighbours' distances changed by up to 0.9 Å. So the boundary has changed its form, and the added resistance includes that. In r²SCAN and PBEsol and LAK this cell or the clean one lacks the second, refined self-consistent run, so their difference is less sure.", "r²SCAN": 50.0, "PBEsol": 50.0, "LAK": 50.0}, {"member": "Sn at the Σ7 (21-30)[0001] symmetric tilt boundary of Ru (hcp), 3.28 per nm²", "note": "The clean boundary has 0.576 fΩ m² in r²SCAN. In r²SCAN and PBEsol and LAK this cell or the clean one lacks the second, refined self-consistent run, so their difference is less sure.", "r²SCAN": 54.0, "PBEsol": 51.0, "LAK": 58.0}, {"member": "Sn at the Σ7 (321)[-111] symmetric tilt boundary of Ir (fcc), 3.62 per nm²", "note": "The clean boundary has 0.755 fΩ m² in r²SCAN. In r²SCAN and PBEsol and LAK and PBEsol+SOC this cell or the clean one lacks the second, refined self-consistent run, so their difference is less sure.", "r²SCAN": 20.0, "PBEsol": 20.0, "LAK": 19.0, "PBEsol+SOC": 21.0}, {"member": "Sn at the Σ7 (321)[-111] symmetric tilt boundary of Mo (bcc), 2.69 per nm²", "note": "The clean boundary has 0.767 fΩ m² in r²SCAN. In r²SCAN and PBEsol and LAK this cell or the clean one lacks the second, refined self-consistent run, so their difference is less sure. In the transmission's longer slab r²SCAN leaves a force of 0.12 eV/Å on a relaxed atom.", "r²SCAN": 23.0, "PBEsol": 21.0, "LAK": 25.0}, {"member": "Sn at the Σ7 (321)[-111] symmetric tilt boundary of Rh (fcc), 3.7 per nm²", "note": "The clean boundary has 0.503 fΩ m² in r²SCAN. In r²SCAN and PBEsol and LAK this cell or the clean one lacks the second, refined self-consistent run, so their difference is less sure.", "r²SCAN": 22.0, "PBEsol": 23.0, "LAK": 23.0}, {"member": "Sn at the Σ9 (114)[1-10] symmetric tilt boundary of Ir (fcc), 3.19 per nm²", "note": "The clean boundary has 0.55 fΩ m² in r²SCAN. Few or none of the search's random starts led straight to this form, so a lower one may well exist. In r²SCAN and PBEsol and LAK and PBEsol+SOC this cell or the clean one lacks the second, refined self-consistent run, so their difference is less sure.", "r²SCAN": 11.0, "PBEsol": 10.0, "LAK": 12.0, "PBEsol+SOC": 9.0}, {"member": "Sn at the Σ9 (114)[1-10] symmetric tilt boundary of Mo (bcc), 2.37 per nm²", "note": "The clean boundary has 0.891 fΩ m² in r²SCAN. In r²SCAN and PBEsol and LAK this cell or the clean one lacks the second, refined self-consistent run, so their difference is less sure.", "r²SCAN": 4.0, "PBEsol": 5.0, "LAK": 3.0}, {"member": "Sn at the Σ9 (114)[1-10] symmetric tilt boundary of Rh (fcc), 3.26 per nm²", "note": "The clean boundary has 0.41 fΩ m² in r²SCAN. In r²SCAN and PBEsol and LAK this cell or the clean one lacks the second, refined self-consistent run, so their difference is less sure.", "r²SCAN": 43.0, "PBEsol": 44.0, "LAK": 42.0}, {"member": "Sn at the Σ9 (221)[1-10] symmetric tilt boundary of Mo (bcc), 3.36 per nm²", "note": "The clean boundary has 0.894 fΩ m² in r²SCAN. In r²SCAN and PBEsol and LAK this cell or the clean one lacks the second, refined self-consistent run, so their difference is less sure. In the transmission's longer slab r²SCAN leaves a force of 0.10 eV/Å on a relaxed atom.", "r²SCAN": 24.0, "PBEsol": 24.0, "LAK": 26.0}, {"member": "Sn at the Σ9 (221)[1-10] symmetric tilt boundary of Rh (fcc), 2.31 per nm²", "note": "The clean boundary has 0.404 fΩ m² in r²SCAN. In r²SCAN and PBEsol and LAK this cell or the clean one lacks the second, refined self-consistent run, so their difference is less sure.", "r²SCAN": 27.0, "PBEsol": 25.0, "LAK": 29.0}, {"member": "Sn in place of Al at the (101)[010] symmetric tilt boundary of CuAl2 (θ phase), 4.34 per nm²", "note": "The clean boundary has 0.669 fΩ m² in r²SCAN. In r²SCAN and PBEsol and LAK this cell or the clean one lacks the second, refined self-consistent run, so their difference is less sure.", "r²SCAN": 13.0, "PBEsol": 11.0, "LAK": 14.0}, {"member": "Sn in place of Al at the (112)[1-10] symmetric tilt boundary of CuAl2 (θ phase), 1.21 per nm²", "note": "The clean boundary has 0.588 fΩ m² in r²SCAN. Its disturbed atoms lie in separate layers, or spread over more than 9 Å, so it may include a fault beside the named boundary, and its values are those of the whole. Few or none of the search's random starts led straight to this form, so a lower one may well exist. In r²SCAN and PBEsol and LAK this cell or the clean one lacks the second, refined self-consistent run, so their difference is less sure.", "r²SCAN": 2.0, "PBEsol": 3.0, "LAK": 2.0}, {"member": "Sn in place of Al at the (211) twin boundary of CuAl2 (θ phase), 2.71 per nm²", "note": "The clean boundary has 0.914 fΩ m² in r²SCAN. Its disturbed atoms lie in separate layers, or spread over more than 9 Å, so it may include a fault beside the named boundary, and its values are those of the whole. In r²SCAN and PBEsol and LAK this cell or the clean one lacks the second, refined self-consistent run, so their difference is less sure.", "r²SCAN": 2.0, "PBEsol": 2.0, "LAK": 2.0}, {"member": "Sn in place of Al at the Σ3 (111)[1-10] symmetric tilt boundary of NiAl (CsCl type), 3.52 per nm²", "note": "The clean boundary has 0.7 fΩ m² in r²SCAN. In r²SCAN and PBEsol and LAK this cell or the clean one lacks the second, refined self-consistent run, so their difference is less sure.", "r²SCAN": 0.0, "PBEsol": 1.0, "LAK": 0.0}, {"member": "Sn in place of Al at the Σ3 (111)[1-10] symmetric tilt boundary of RuAl (CsCl type), 3.24 per nm²", "note": "The clean boundary has 1.5 fΩ m² in r²SCAN. In r²SCAN and PBEsol and LAK this cell or the clean one lacks the second, refined self-consistent run, so their difference is less sure.", "r²SCAN": -26.0, "PBEsol": -28.0, "LAK": -26.0}, {"member": "Sn in place of Al at the Σ3 (112)[1-10] symmetric tilt boundary of NiAl (CsCl type), 2.49 per nm²", "note": "The clean boundary has 0.291 fΩ m² in r²SCAN. In r²SCAN and PBEsol and LAK this cell or the clean one lacks the second, refined self-consistent run, so their difference is less sure.", "r²SCAN": 11.0, "PBEsol": 12.0, "LAK": 8.0}, {"member": "Sn in place of Al at the Σ3 (112)[1-10] symmetric tilt boundary of RuAl (CsCl type), 2.29 per nm²", "note": "The clean boundary has 0.655 fΩ m² in r²SCAN. In r²SCAN and PBEsol and LAK this cell or the clean one lacks the second, refined self-consistent run, so their difference is less sure.", "r²SCAN": -4.0, "PBEsol": -3.0, "LAK": -6.0}, {"member": "Sn in place of Al at the Σ5 (310)[001] symmetric tilt boundary of CuAl2 (θ phase), 2.2 per nm²", "note": "The clean boundary has 0.502 fΩ m² in r²SCAN. Its disturbed atoms lie in separate layers, or spread over more than 9 Å, so it may include a fault beside the named boundary, and its values are those of the whole. In r²SCAN and PBEsol and LAK this cell or the clean one lacks the second, refined self-consistent run, so their difference is less sure.", "r²SCAN": 8.0, "PBEsol": 13.0, "LAK": 7.0}, {"member": "Sn in place of Al at the Σ5 (310)[001] symmetric tilt boundary of NiAl (CsCl type), 3.86 per nm²", "note": "The clean boundary has 0.575 fΩ m² in r²SCAN. In r²SCAN and PBEsol and LAK this cell or the clean one lacks the second, refined self-consistent run, so their difference is less sure.", "r²SCAN": 23.0, "PBEsol": 21.0, "LAK": 25.0}, {"member": "Sn in place of Al at the Σ5 (310)[001] symmetric tilt boundary of RuAl (CsCl type), 3.55 per nm²", "note": "The clean boundary has 2.39 fΩ m² in r²SCAN. In r²SCAN and PBEsol and LAK this cell or the clean one lacks the second, refined self-consistent run, so their difference is less sure. In the transmission's longer slab r²SCAN leaves a force of 0.11 eV/Å on a relaxed atom.", "r²SCAN": 2.0, "PBEsol": 4.0, "LAK": 1.0}, {"member": "Sn in place of Co at the Σ11 (113)[1-10] symmetric tilt boundary of CoSi2 (fluorite), 2.13 per nm²", "note": "The clean boundary has 1.99 fΩ m² in r²SCAN. In r²SCAN and PBEsol and LAK this cell or the clean one lacks the second, refined self-consistent run, so their difference is less sure.", "r²SCAN": 26.0, "PBEsol": 25.0, "LAK": 28.0}, {"member": "Sn in place of Cu at the (101)[010] symmetric tilt boundary of CuAl2 (θ phase), 4.34 per nm²", "note": "The clean boundary has 0.669 fΩ m² in r²SCAN. From its start at the searched site the grains slid by 0.2 Å, and neighbours' distances changed by up to 0.8 Å. So the boundary has changed its form, and the added resistance includes that. In r²SCAN and PBEsol and LAK this cell or the clean one lacks the second, refined self-consistent run, so their difference is less sure.", "r²SCAN": 50.0, "PBEsol": 40.0, "LAK": 56.0}, {"member": "Sn in place of Cu at the (112)[1-10] symmetric tilt boundary of CuAl2 (θ phase), 1.21 per nm²", "note": "The clean boundary has 0.588 fΩ m² in r²SCAN. Its disturbed atoms lie in separate layers, or spread over more than 9 Å, so it may include a fault beside the named boundary, and its values are those of the whole. Few or none of the search's random starts led straight to this form, so a lower one may well exist. In r²SCAN and PBEsol and LAK this cell or the clean one lacks the second, refined self-consistent run, so their difference is less sure.", "r²SCAN": 11.0, "PBEsol": 11.0, "LAK": 11.0}, {"member": "Sn in place of Cu at the (211) twin boundary of CuAl2 (θ phase), 2.71 per nm²", "note": "The clean boundary has 0.914 fΩ m² in r²SCAN. Its disturbed atoms lie in separate layers, or spread over more than 9 Å, so it may include a fault beside the named boundary, and its values are those of the whole. The dilute search set a lower form aside, since the host changed in it or the guest left. In r²SCAN and PBEsol and LAK this cell or the clean one lacks the second, refined self-consistent run, so their difference is less sure.", "r²SCAN": 16.0, "PBEsol": 14.0, "LAK": 17.0}, {"member": "Sn in place of Cu at the Σ5 (310)[001] symmetric tilt boundary of CuAl2 (θ phase), 2.2 per nm²", "note": "The clean boundary has 0.502 fΩ m² in r²SCAN. Its disturbed atoms lie in separate layers, or spread over more than 9 Å, so it may include a fault beside the named boundary, and its values are those of the whole. From its start at the searched site the grains slid by 0.6 Å, and neighbours' distances changed by up to 0.6 Å. So the boundary has changed its form, and the added resistance includes that. In r²SCAN and PBEsol and LAK this cell or the clean one lacks the second, refined self-consistent run, so their difference is less sure.", "r²SCAN": 30.0, "PBEsol": 33.0, "LAK": 30.0}, {"member": "Sn in place of Mo at the (112)[1-10] symmetric tilt boundary of MoSi2 (C11b), 2.44 per nm²", "note": "The clean boundary has 14.8 fΩ m² in r²SCAN. In r²SCAN and PBEsol and LAK this cell or the clean one lacks the second, refined self-consistent run, so their difference is less sure. That matters more in this crystal. In the transmission's longer slab r²SCAN leaves a force of 0.11 eV/Å on a relaxed atom. In r²SCAN, PBEsol and LAK: a crystal has few channels. ", "r²SCAN": -30.0, "PBEsol": -24.0, "LAK": -27.0}, {"member": "Sn in place of Ni at the (011) twin boundary of NiSi (MnP type), 3.01 per nm²", "note": "The clean boundary has 1.84 fΩ m² in r²SCAN. From its start at the searched site the grains slid by 0.1 Å, and neighbours' distances changed by up to 0.8 Å. So the boundary has changed its form, and the added resistance includes that. In r²SCAN and PBEsol and LAK this cell or the clean one lacks the second, refined self-consistent run, so their difference is less sure.", "r²SCAN": 22.0, "PBEsol": 22.0, "LAK": 22.0}, {"member": "Sn in place of Ni at the (110) twin boundary of NiSi (MnP type), 2.94 per nm²", "note": "The clean boundary has 1.17 fΩ m² in r²SCAN. From its start at the searched site the grains slid by 1.0 Å, and neighbours' distances changed by up to 1.5 Å. So the boundary has changed its form, and the added resistance includes that. In r²SCAN and PBEsol and LAK this cell or the clean one lacks the second, refined self-consistent run, so their difference is less sure.", "r²SCAN": 38.0, "PBEsol": 39.0, "LAK": 38.0}, {"member": "Sn in place of Ni at the Σ3 (111)[1-10] symmetric tilt boundary of NiAl (CsCl type), 3.52 per nm²", "note": "The clean boundary has 0.7 fΩ m² in r²SCAN. In r²SCAN and PBEsol and LAK this cell or the clean one lacks the second, refined self-consistent run, so their difference is less sure.", "r²SCAN": 60.0, "PBEsol": 59.0, "LAK": 60.0}, {"member": "Sn in place of Ni at the Σ3 (112)[1-10] symmetric tilt boundary of NiAl (CsCl type), 2.49 per nm²", "note": "The clean boundary has 0.291 fΩ m² in r²SCAN. From its start at the searched site the grains slid by 0.4 Å, and neighbours' distances changed by up to 0.4 Å. So the boundary has changed its form, and the added resistance includes that. In r²SCAN and PBEsol and LAK this cell or the clean one lacks the second, refined self-consistent run, so their difference is less sure.", "r²SCAN": 49.0, "PBEsol": 49.0, "LAK": 47.0}, {"member": "Sn in place of Ni at the Σ5 (310)[001] symmetric tilt boundary of NiAl (CsCl type), 3.86 per nm²", "note": "The clean boundary has 0.575 fΩ m² in r²SCAN. From its start at the searched site the grains slid by 1.0 Å, and neighbours' distances changed by up to 0.9 Å. So the boundary has changed its form, and the added resistance includes that. In r²SCAN and PBEsol and LAK this cell or the clean one lacks the second, refined self-consistent run, so their difference is less sure.", "r²SCAN": 61.0, "PBEsol": 56.0, "LAK": 65.0}, {"member": "Sn in place of Ni at the Σ9 (221)[1-10] symmetric tilt boundary of NiAl (CsCl type), 4.06 per nm²", "note": "The clean boundary has 1.11 fΩ m² in r²SCAN. Few or none of the search's random starts led straight to this form, so a lower one may well exist. In r²SCAN and PBEsol and LAK this cell or the clean one lacks the second, refined self-consistent run, so their difference is less sure.", "r²SCAN": 21.0, "PBEsol": 20.0, "LAK": 19.0}, {"member": "Sn in place of Ru at the Σ3 (111)[1-10] symmetric tilt boundary of RuAl (CsCl type), 3.24 per nm²", "note": "The clean boundary has 1.5 fΩ m² in r²SCAN. In r²SCAN the guest hardly binds to this boundary, if at all, so it wouldn't gather there. Its site lies 1.2 Å from the plane. In r²SCAN and PBEsol and LAK this cell or the clean one lacks the second, refined self-consistent run, so their difference is less sure.", "r²SCAN": 20.0, "PBEsol": 17.0, "LAK": 24.0}, {"member": "Sn in place of Ru at the Σ3 (112)[1-10] symmetric tilt boundary of RuAl (CsCl type), 2.29 per nm²", "note": "The clean boundary has 0.655 fΩ m² in r²SCAN. In r²SCAN and PBEsol and LAK this cell or the clean one lacks the second, refined self-consistent run, so their difference is less sure.", "r²SCAN": 90.0, "PBEsol": 95.0, "LAK": 83.0}, {"member": "Sn in place of Ru at the Σ5 (310)[001] symmetric tilt boundary of RuAl (CsCl type), 3.55 per nm²", "note": "The clean boundary has 2.39 fΩ m² in r²SCAN. In r²SCAN and PBEsol and LAK this cell or the clean one lacks the second, refined self-consistent run, so their difference is less sure. In the transmission's longer slab r²SCAN leaves a force of 0.11 eV/Å on a relaxed atom.", "r²SCAN": 5.0, "PBEsol": 6.0, "LAK": 5.0}, {"member": "Sn in place of Si at the (011) twin boundary of NiSi (MnP type), 3.01 per nm²", "note": "The clean boundary has 1.84 fΩ m² in r²SCAN. In r²SCAN and PBEsol and LAK this cell or the clean one lacks the second, refined self-consistent run, so their difference is less sure.", "r²SCAN": 12.0, "PBEsol": 12.0, "LAK": 12.0}, {"member": "Sn in place of Si at the (011) twin boundary of TiSi2 (C54), 3.53 per nm²", "note": "The clean boundary has 0.827 fΩ m² in r²SCAN. In r²SCAN and PBEsol and LAK this cell or the clean one lacks the second, refined self-consistent run, so their difference is less sure.", "r²SCAN": 21.0, "PBEsol": 23.0, "LAK": 20.0}, {"member": "Sn in place of Si at the (110) twin boundary of NiSi (MnP type), 2.94 per nm²", "note": "The clean boundary has 1.17 fΩ m² in r²SCAN. In r²SCAN and PBEsol and LAK this cell or the clean one lacks the second, refined self-consistent run, so their difference is less sure.", "r²SCAN": 23.0, "PBEsol": 22.0, "LAK": 23.0}, {"member": "Sn in place of Si at the (112)[1-10] symmetric tilt boundary of MoSi2 (C11b), 1.22 per nm²", "note": "The clean boundary has 14.8 fΩ m² in r²SCAN. In r²SCAN and PBEsol and LAK this cell or the clean one lacks the second, refined self-consistent run, so their difference is less sure. That matters more in this crystal. In the transmission's longer slab r²SCAN leaves a force of 0.10 eV/Å on a relaxed atom. In r²SCAN, PBEsol and LAK: a crystal has few channels. ", "r²SCAN": -25.0, "PBEsol": -30.0, "LAK": -21.0}, {"member": "Sn in place of Si at the (113) twin boundary of TiSi2 (C54), 2.79 per nm²", "note": "The clean boundary has 1.67 fΩ m² in r²SCAN. In r²SCAN and PBEsol and LAK this cell or the clean one lacks the second, refined self-consistent run, so their difference is less sure.", "r²SCAN": 14.0, "PBEsol": 15.0, "LAK": 13.0}, {"member": "Sn in place of Si at the (131) twin boundary of TiSi2 (C54), 2.74 per nm²", "note": "The clean boundary has 1.94 fΩ m² in r²SCAN. In r²SCAN and PBEsol and LAK this cell or the clean one lacks the second, refined self-consistent run, so their difference is less sure.", "r²SCAN": -11.0, "PBEsol": -11.0, "LAK": -11.0}, {"member": "Sn in place of Si at the Σ11 (113)[1-10] symmetric tilt boundary of CoSi2 (fluorite), 2.13 per nm²", "note": "The clean boundary has 1.99 fΩ m² in r²SCAN. In r²SCAN and PBEsol and LAK this cell or the clean one lacks the second, refined self-consistent run, so their difference is less sure.", "r²SCAN": 2.0, "PBEsol": 3.0, "LAK": 2.0}, {"member": "Sn in place of Ti at the (011) twin boundary of TiSi2 (C54), 3.53 per nm²", "note": "The clean boundary has 0.827 fΩ m² in r²SCAN. In r²SCAN and PBEsol and LAK this cell or the clean one lacks the second, refined self-consistent run, so their difference is less sure.", "r²SCAN": 157.0, "PBEsol": 161.0, "LAK": 164.0}, {"member": "Sn in place of Ti at the (113) twin boundary of TiSi2 (C54), 2.79 per nm²", "note": "The clean boundary has 1.67 fΩ m² in r²SCAN. In r²SCAN and PBEsol and LAK this cell or the clean one lacks the second, refined self-consistent run, so their difference is less sure.", "r²SCAN": 52.0, "PBEsol": 55.0, "LAK": 53.0}, {"member": "Sn in place of Ti at the (131) twin boundary of TiSi2 (C54), 2.74 per nm²", "note": "The clean boundary has 1.94 fΩ m² in r²SCAN. From its start at the searched site the grains slid by 0.5 Å, and neighbours' distances changed by up to 0.3 Å. So the boundary has changed its form, and the added resistance includes that. In r²SCAN and PBEsol and LAK this cell or the clean one lacks the second, refined self-consistent run, so their difference is less sure.", "r²SCAN": 16.0, "PBEsol": 16.0, "LAK": 17.0}], "agreement": {"margin": 3.0, "all methods": {"on_each_member's_sign": {"agree": 72, "disagree": 0, "too_close_to_tell": 10}, "on_each_pair's_order": {"agree": 2908, "disagree": 18, "too_close_to_tell": 395}}, "PBEsol against r²SCAN": {"on_each_member's_sign": {"agree": 74, "disagree": 0, "too_close_to_tell": 8}, "on_each_pair's_order": {"agree": 2968, "disagree": 4, "too_close_to_tell": 349}, "mean_difference": -1.02, "mean_absolute_difference_as_percent_of_the_mean_size": 5.6, "mean_absolute_difference_in_changes_between_members_as_percent_of_their_mean_size": 7.4}, "LAK against r²SCAN": {"on_each_member's_sign": {"agree": 75, "disagree": 0, "too_close_to_tell": 7}, "on_each_pair's_order": {"agree": 2994, "disagree": 0, "too_close_to_tell": 327}, "mean_difference": 1.54, "mean_absolute_difference_as_percent_of_the_mean_size": 5.9, "mean_absolute_difference_in_changes_between_members_as_percent_of_their_mean_size": 7.8}, "PBEsol+SOC against r²SCAN": {"on_each_member's_sign": {"agree": 11, "disagree": 0, "too_close_to_tell": 1}, "on_each_pair's_order": {"agree": 56, "disagree": 0, "too_close_to_tell": 10}, "mean_difference": -10.9, "mean_absolute_difference_as_percent_of_the_mean_size": 23.6, "mean_absolute_difference_in_changes_between_members_as_percent_of_their_mean_size": 30.5}}}]}